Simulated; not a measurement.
{"material": "K in Rh at 900 K", "family": "solutes at the grain boundaries of liners, plugs and other chip metals", "design": {"metal": "Rh", "solute": "K", "kelvin": 900}, "subject": "A solute's segregation to high-angle grain boundaries of a metal", "method": "The DFT code: r²SCAN with PAW at 420 eV and Gaussian smearing of 0.2 eV, extrapolated to none, with spin where the host is Co, and a starting spin on solutes that may keep one. One solute lies in a crystal of 96 to 128 atoms, or at one of three high-angle boundaries in a periodic bicrystal of 80 to 112. The learned potential PET-OMat (or PET-MAD, for Ti, and for O and F in Co, Mo and W) picks up to four sites at each, and DFT relaxes them. The boundaries' widths, the harmonic vibrations and the thermal expansion come from such a potential. White and Coghlan's isotherm combines the sites. Each energy is corrected, from DFT's stress, for the strain that the cell would release if the grain could swell or the boundary widen. The boundary's stiffness is the potential's.", "check_against_measurements": {"summary": "No usable free energy of one solute was found measured in any of these metals, so the checks are on others. On fourteen pairs in Cu, Ni, Al, Pt and Nb, the change between two solutes was 0.28 eV off, against 0.46 for predicting no change, and on ten in Fe it was 0.55 against 0.35, mostly since P and S were 1.1 and 0.7 eV too strong, with nearly every large change in the right direction. The measured values were about 0.6 of ours, so the error grows with the strength. Four pairs in hcp metals were checked, which is too few for a verdict. Ca and Y in Mg (−0.37 and −0.25 eV) were near the −0.32 and −0.27 that we derived from single boundaries' profiles (Mouhib 2024, whose own value from the peak is about −0.16, and Robson 2016). Co and Cr in Zr were too strong by 1.2 and 0.5 eV, against tracer diffusion's −0.07 and 0 (Corvalán Moya 2007), and the cause is unchecked. In an as-grown Ru film, which needn't be at equilibrium, one impurity that segregates in our calculation wasn't enriched at the boundaries (Wang and co-workers). Nothing checks the deepest site or the added volume, and the clean boundaries' energies, which the reports print, failed a check against hot metals, by threefold in W and Mo.", "properties": {"free energy of segregation to the boundaries": {"bar": "unchecked", "least_change_taken_as_resolved": "0.7 eV"}}, "failed": {"a clean boundary's energy": "an error in a change of 0.60 in the logarithm, against a bar of 0.30 and 0.50 for predicting no change"}}, "limits": "Three ordered boundaries stand for a polycrystal's. The sites fill independently, so solutes neither attract nor repel one another, beyond their own images 5 to 10 Å away. Whether the solute would dissolve or precipitate isn't tested. A site is set aside if the boundary rebuilds around it and stays so without the solute. In the small cell one grain can slide about 1 Å towards a solute. Such sites are kept, and their number is rough. A solute with no preference comes out near −0.05 eV, since the sites that are counted can make several monolayers. The boundaries in Ti, hcp Co and Au include twins or other boundaries of low energy, since some that are more general rebuild in the potential. r²SCAN in the DFT code gives hcp Co a fault of −75 mJ/m², against a measured 27 (Korner 1983), and magnetises Pd, which is held nonmagnetic here. The causes are unchecked. A solute with spin starts from one state in each cell, and no lower one is sought. In test cells of non-magnetic metals, of which only Cu's had a grain boundary, other starts lowered none by more than 0.13 eV, except Co in Au (0.7 eV). At the twist boundaries of Ti and hcp Co, the k-mesh lacks some of the cell's symmetry along its long axis, which the DFT code may warn of. The effect wasn't measured.", "values": [{"property": "volume that one dissolved atom adds", "value": 8.984, "unit": "Å³"}, {"property": "free energy of segregation to the boundaries", "value": -1.719, "unit": "eV"}, {"property": "segregation energy at the deepest site that was calculated", "value": -2.074, "unit": "eV"}], "free_energy_of_segregation_eV_by_kelvin": {"400": -1.806, "500": -1.79, "600": -1.773, "700": -1.755, "800": -1.737, "900": -1.719}, "report": "Rh is fcc here, with a = 3.800 Å and a bulk modulus of 282 GPa.\nIn the grain, K (in place of one Rh, 12 neighbours at 2.77 Å and the next at 3.77) changes the volume by +8.98 Å³, or +66% of one Rh atom's. The learned potential PET-OMat relaxed that cell, and r²SCAN relaxed it further.\nThe energy to move one K from the grain to each site, without vibrations, so that a negative one attracts it. The learned potential PET-OMat picked and first relaxed these sites, and r²SCAN in the DFT code relaxed them further wherever its forces asked for that. A site's number names a place in that clean boundary, and is the same for every solute in this metal. Its count can take in other sites that are nearly alike.\n  Σ5(210) tilt, clean 1.48 J/m² at 0 K:\n    -2.07 eV, counted as 6.2 sites/nm² (in place of one Rh, 0.0 Å from site 2, 12 neighbours at 2.89–2.94 Å and the next at 3.80)\n    -1.92 eV, counted as 6.2 sites/nm² (in place of one Rh, 0.6 Å from site 3, 15 neighbours at 2.71–3.43 Å and the next at 3.72)\n    -1.80 eV, counted as 6.2 sites/nm² (in place of one Rh, 0.6 Å from site 3, 15 neighbours at 2.71–3.43 Å and the next at 3.74)\n  Σ9(221) tilt, clean 1.19 J/m² at 0 K:\n    -1.19 eV, counted as 9.2 sites/nm² (in place of one Rh, 0.5 Å from site 2, with like sites only 2.69 Å apart, 15 neighbours at 2.48–3.52 Å and the next at 3.83)\n    -0.82 eV, counted as 9.2 sites/nm² (in place of one Rh, 0.4 Å from site 3, with like sites only 2.69 Å apart, 13 neighbours at 2.66–3.31 Å and the next at 3.90)\n    -0.72 eV, counted as 9.2 sites/nm² (in place of one Rh, 0.5 Å from site 4, with like sites only 2.69 Å apart, 14 neighbours at 2.63–3.48 Å and the next at 3.76)\n  Σ5(100) twist, clean 1.22 J/m² at 0 K:\n    -1.55 eV, counted as 5.5 sites/nm² (in place of one Rh, 0.0 Å from site 2, 12 neighbours at 2.84–2.91 Å and the next at 3.75)\n    -1.21 eV, counted as 22.2 sites/nm² (in place of one Rh, 0.3 Å from site 1, with like sites only 2.46 Å apart, 11 neighbours at 2.49–3.13 Å and the next at 3.48)\nTo the three boundaries together, at 900 K and a quarter of a monolayer, the free energy of segregation is -1.72 eV. It would be -1.78 without the vibrations and thermal expansion, which are the learned potential's, on the structures that it relaxed.", "cells": [{"cell": "clean grain", "k_mesh": [6, 6, 6], "energy_eV": -692849.3279165209, "stress_GPa": [[-0.2297, 0.0, -0.0], [0.0, -0.2297, 0.0], [-0.0, 0.0, -0.2297]], "total_site_moment_bohr_magnetons": 0.0, "start_made_by": "the ideal lattice", "start_angstrom": {"symbols": ["Rh", "Rh", "Rh", "Rh", "Rh", "Rh", "Rh", "Rh", "Rh", "Rh", "Rh", "Rh", "Rh", "Rh", "Rh", "Rh", "Rh", "Rh", "Rh", "Rh", "Rh", "Rh", "Rh", "Rh", "Rh", "Rh", "Rh", "Rh", "Rh", "Rh", "Rh", "Rh", "Rh", "Rh", "Rh", "Rh", "Rh", "Rh", "Rh", "Rh", "Rh", "Rh", "Rh", "Rh", "Rh", "Rh", "Rh", "Rh", "Rh", "Rh", "Rh", "Rh", "Rh", "Rh", "Rh", "Rh", "Rh", "Rh", "Rh", "Rh", "Rh", "Rh", "Rh", "Rh", "Rh", "Rh", "Rh", "Rh", "Rh", "Rh", "Rh", "Rh", "Rh", "Rh", "Rh", "Rh", "Rh", "Rh", "Rh", "Rh", "Rh", "Rh", "Rh", "Rh", "Rh", "Rh", "Rh", "Rh", "Rh", "Rh", "Rh", "Rh", "Rh", "Rh", "Rh", "Rh", "Rh", "Rh", "Rh", "Rh", "Rh", "Rh", "Rh", "Rh", "Rh", "Rh", "Rh", "Rh"], "cell": [[11.3991, 0.0, 0.0], [0.0, 11.3991, 0.0], [0.0, 0.0, 11.3991]], "positions": [[0.0, 0.0, 0.0], [0.0, 1.89985, 1.89985], [1.89985, 0.0, 1.89985], [1.89985, 1.89985, 0.0], [0.0, 0.0, 3.7997], [0.0, 1.89985, 5.69955], [1.89985, 0.0, 5.69955], [1.89985, 1.89985, 3.7997], [0.0, 0.0, 7.5994], [0.0, 1.89985, 9.49925], [1.89985, 0.0, 9.49925], [1.89985, 1.89985, 7.5994], [0.0, 3.7997, 0.0], [0.0, 5.69955, 1.89985], [1.89985, 3.7997, 1.89985], [1.89985, 5.69955, 0.0], [0.0, 3.7997, 3.7997], [0.0, 5.69955, 5.69955], [1.89985, 3.7997, 5.69955], [1.89985, 5.69955, 3.7997], [0.0, 3.7997, 7.5994], [0.0, 5.69955, 9.49925], [1.89985, 3.7997, 9.49925], [1.89985, 5.69955, 7.5994], [0.0, 7.5994, 0.0], [0.0, 9.49925, 1.89985], [1.89985, 7.5994, 1.89985], [1.89985, 9.49925, 0.0], [0.0, 7.5994, 3.7997], [0.0, 9.49925, 5.69955], [1.89985, 7.5994, 5.69955], [1.89985, 9.49925, 3.7997], [0.0, 7.5994, 7.5994], [0.0, 9.49925, 9.49925], [1.89985, 7.5994, 9.49925], [1.89985, 9.49925, 7.5994], [3.7997, 0.0, 0.0], [3.7997, 1.89985, 1.89985], [5.69955, 0.0, 1.89985], [5.69955, 1.89985, 0.0], [3.7997, 0.0, 3.7997], [3.7997, 1.89985, 5.69955], [5.69955, 0.0, 5.69955], [5.69955, 1.89985, 3.7997], [3.7997, 0.0, 7.5994], [3.7997, 1.89985, 9.49925], [5.69955, 0.0, 9.49925], [5.69955, 1.89985, 7.5994], [3.7997, 3.7997, 0.0], [3.7997, 5.69955, 1.89985], [5.69955, 3.7997, 1.89985], [5.69955, 5.69955, 0.0], [3.7997, 3.7997, 3.7997], [3.7997, 5.69955, 5.69955], [5.69955, 3.7997, 5.69955], [5.69955, 5.69955, 3.7997], [3.7997, 3.7997, 7.5994], [3.7997, 5.69955, 9.49925], [5.69955, 3.7997, 9.49925], [5.69955, 5.69955, 7.5994], [3.7997, 7.5994, 0.0], [3.7997, 9.49925, 1.89985], [5.69955, 7.5994, 1.89985], [5.69955, 9.49925, 0.0], [3.7997, 7.5994, 3.7997], [3.7997, 9.49925, 5.69955], [5.69955, 7.5994, 5.69955], [5.69955, 9.49925, 3.7997], [3.7997, 7.5994, 7.5994], [3.7997, 9.49925, 9.49925], [5.69955, 7.5994, 9.49925], [5.69955, 9.49925, 7.5994], [7.5994, 0.0, 0.0], [7.5994, 1.89985, 1.89985], [9.49925, 0.0, 1.89985], [9.49925, 1.89985, 0.0], [7.5994, 0.0, 3.7997], [7.5994, 1.89985, 5.69955], [9.49925, 0.0, 5.69955], [9.49925, 1.89985, 3.7997], [7.5994, 0.0, 7.5994], [7.5994, 1.89985, 9.49925], [9.49925, 0.0, 9.49925], [9.49925, 1.89985, 7.5994], [7.5994, 3.7997, 0.0], [7.5994, 5.69955, 1.89985], [9.49925, 3.7997, 1.89985], [9.49925, 5.69955, 0.0], [7.5994, 3.7997, 3.7997], [7.5994, 5.69955, 5.69955], [9.49925, 3.7997, 5.69955], [9.49925, 5.69955, 3.7997], [7.5994, 3.7997, 7.5994], [7.5994, 5.69955, 9.49925], [9.49925, 3.7997, 9.49925], [9.49925, 5.69955, 7.5994], [7.5994, 7.5994, 0.0], [7.5994, 9.49925, 1.89985], [9.49925, 7.5994, 1.89985], [9.49925, 9.49925, 0.0], [7.5994, 7.5994, 3.7997], [7.5994, 9.49925, 5.69955], [9.49925, 7.5994, 5.69955], [9.49925, 9.49925, 3.7997], [7.5994, 7.5994, 7.5994], [7.5994, 9.49925, 9.49925], [9.49925, 7.5994, 9.49925], [9.49925, 9.49925, 7.5994]]}, "relaxed_by_dft_angstrom": {"symbols": ["Rh", "Rh", "Rh", "Rh", "Rh", "Rh", "Rh", "Rh", "Rh", "Rh", "Rh", "Rh", "Rh", "Rh", "Rh", "Rh", "Rh", "Rh", "Rh", "Rh", "Rh", "Rh", "Rh", "Rh", "Rh", "Rh", "Rh", "Rh", "Rh", "Rh", "Rh", "Rh", "Rh", "Rh", "Rh", "Rh", "Rh", "Rh", "Rh", "Rh", "Rh", "Rh", "Rh", "Rh", "Rh", "Rh", "Rh", "Rh", "Rh", "Rh", "Rh", "Rh", "Rh", "Rh", "Rh", "Rh", "Rh", "Rh", "Rh", "Rh", "Rh", "Rh", "Rh", "Rh", "Rh", "Rh", "Rh", "Rh", "Rh", "Rh", "Rh", "Rh", "Rh", "Rh", "Rh", "Rh", "Rh", "Rh", "Rh", "Rh", "Rh", "Rh", "Rh", "Rh", "Rh", "Rh", "Rh", "Rh", "Rh", "Rh", "Rh", "Rh", "Rh", "Rh", "Rh", "Rh", "Rh", "Rh", "Rh", "Rh", "Rh", "Rh", "Rh", "Rh", "Rh", "Rh", "Rh", "Rh"], "cell": [[11.3991, 0.0, 0.0], [0.0, 11.3991, 0.0], [0.0, 0.0, 11.3991]], "positions": [[-0.0, -0.0, -0.0], [-0.0, 1.89985, 1.89985], [1.89985, -0.0, 1.89985], [1.89985, 1.89985, -0.0], [-0.0, -0.0, 3.7997], [-0.0, 1.89985, 5.69955], [1.89985, -0.0, 5.69955], [1.89985, 1.89985, 3.7997], [-0.0, -0.0, 7.5994], [-0.0, 1.89985, 9.49925], [1.89985, -0.0, 9.49925], [1.89985, 1.89985, 7.5994], [-0.0, 3.7997, -0.0], [-0.0, 5.69955, 1.89985], [1.89985, 3.7997, 1.89985], [1.89985, 5.69955, -0.0], [-0.0, 3.7997, 3.7997], [-0.0, 5.69955, 5.69955], [1.89985, 3.7997, 5.69955], [1.89985, 5.69955, 3.7997], [-0.0, 3.7997, 7.5994], [-0.0, 5.69955, 9.49925], [1.89985, 3.7997, 9.49925], [1.89985, 5.69955, 7.5994], [-0.0, 7.5994, -0.0], [-0.0, 9.49925, 1.89985], [1.89985, 7.5994, 1.89985], [1.89985, 9.49925, -0.0], [-0.0, 7.5994, 3.7997], [-0.0, 9.49925, 5.69955], [1.89985, 7.5994, 5.69955], [1.89985, 9.49925, 3.7997], [-0.0, 7.5994, 7.5994], [-0.0, 9.49925, 9.49925], [1.89985, 7.5994, 9.49925], [1.89985, 9.49925, 7.5994], [3.7997, -0.0, -0.0], [3.7997, 1.89985, 1.89985], [5.69955, -0.0, 1.89985], [5.69955, 1.89985, -0.0], [3.7997, -0.0, 3.7997], [3.7997, 1.89985, 5.69955], [5.69955, -0.0, 5.69955], [5.69955, 1.89985, 3.7997], [3.7997, -0.0, 7.5994], [3.7997, 1.89985, 9.49925], [5.69955, -0.0, 9.49925], [5.69955, 1.89985, 7.5994], [3.7997, 3.7997, -0.0], [3.7997, 5.69955, 1.89985], [5.69955, 3.7997, 1.89985], [5.69955, 5.69955, -0.0], [3.7997, 3.7997, 3.7997], [3.7997, 5.69955, 5.69955], [5.69955, 3.7997, 5.69955], [5.69955, 5.69955, 3.7997], [3.7997, 3.7997, 7.5994], [3.7997, 5.69955, 9.49925], [5.69955, 3.7997, 9.49925], [5.69955, 5.69955, 7.5994], [3.7997, 7.5994, -0.0], [3.7997, 9.49925, 1.89985], [5.69955, 7.5994, 1.89985], [5.69955, 9.49925, -0.0], [3.7997, 7.5994, 3.7997], [3.7997, 9.49925, 5.69955], [5.69955, 7.5994, 5.69955], [5.69955, 9.49925, 3.7997], [3.7997, 7.5994, 7.5994], [3.7997, 9.49925, 9.49925], [5.69955, 7.5994, 9.49925], [5.69955, 9.49925, 7.5994], [7.5994, -0.0, -0.0], [7.5994, 1.89985, 1.89985], [9.49925, -0.0, 1.89985], [9.49925, 1.89985, -0.0], [7.5994, -0.0, 3.7997], [7.5994, 1.89985, 5.69955], [9.49925, -0.0, 5.69955], [9.49925, 1.89985, 3.7997], [7.5994, -0.0, 7.5994], [7.5994, 1.89985, 9.49925], [9.49925, -0.0, 9.49925], [9.49925, 1.89985, 7.5994], [7.5994, 3.7997, -0.0], [7.5994, 5.69955, 1.89985], [9.49925, 3.7997, 1.89985], [9.49925, 5.69955, -0.0], [7.5994, 3.7997, 3.7997], [7.5994, 5.69955, 5.69955], [9.49925, 3.7997, 5.69955], [9.49925, 5.69955, 3.7997], [7.5994, 3.7997, 7.5994], [7.5994, 5.69955, 9.49925], [9.49925, 3.7997, 9.49925], [9.49925, 5.69955, 7.5994], [7.5994, 7.5994, -0.0], [7.5994, 9.49925, 1.89985], [9.49925, 7.5994, 1.89985], [9.49925, 9.49925, -0.0], [7.5994, 7.5994, 3.7997], [7.5994, 9.49925, 5.69955], [9.49925, 7.5994, 5.69955], [9.49925, 9.49925, 3.7997], [7.5994, 7.5994, 7.5994], [7.5994, 9.49925, 9.49925], [9.49925, 7.5994, 9.49925], [9.49925, 9.49925, 7.5994]]}}, {"cell": "grain with one K", "site": "in place of one Rh, 12 neighbours at 2.77 Å and the next at 3.77", "energy_from_the_grain_eV": 0.0, "k_mesh": [6, 6, 6], "energy_eV": -687972.1875406294, "stress_GPa": [[-1.9408, -0.0, -0.0], [-0.0, -1.9408, -0.0], [-0.0, -0.0, -1.9408]], "total_site_moment_bohr_magnetons": 0.0, "start_made_by": "relaxation in the learned potential PET-OMat", "start_angstrom": {"symbols": ["K", "Rh", "Rh", "Rh", "Rh", "Rh", "Rh", "Rh", "Rh", "Rh", "Rh", "Rh", "Rh", "Rh", "Rh", "Rh", "Rh", "Rh", "Rh", "Rh", "Rh", "Rh", "Rh", "Rh", "Rh", "Rh", "Rh", "Rh", "Rh", "Rh", "Rh", "Rh", "Rh", "Rh", "Rh", "Rh", "Rh", "Rh", "Rh", "Rh", "Rh", "Rh", "Rh", "Rh", "Rh", "Rh", "Rh", "Rh", "Rh", "Rh", "Rh", "Rh", "Rh", "Rh", "Rh", "Rh", "Rh", "Rh", "Rh", "Rh", "Rh", "Rh", "Rh", "Rh", "Rh", "Rh", "Rh", "Rh", "Rh", "Rh", "Rh", "Rh", "Rh", "Rh", "Rh", "Rh", "Rh", "Rh", "Rh", "Rh", "Rh", "Rh", "Rh", "Rh", "Rh", "Rh", "Rh", "Rh", "Rh", "Rh", "Rh", "Rh", "Rh", "Rh", "Rh", "Rh", "Rh", "Rh", "Rh", "Rh", "Rh", "Rh", "Rh", "Rh", "Rh", "Rh", "Rh", "Rh"], "cell": [[11.3991, 0.0, 0.0], [0.0, 11.3991, 0.0], [0.0, 0.0, 11.3991]], "positions": [[0.001141, 0.002503, 0.005775], [0.001141, 1.972987, 1.976259], [1.971625, 0.002503, 1.976259], [1.971625, 1.972987, 0.005775], [0.001141, 0.002503, 3.778815], [0.001141, 1.902276, 5.705325], [1.900914, 0.002503, 5.705325], [1.907066, 1.908428, 3.815355], [0.001141, 0.002503, 7.631835], [0.001141, 1.972987, 9.434391], [1.971625, 0.002503, 9.434391], [1.907066, 1.908428, 7.595295], [0.001141, 3.775543, 0.005775], [0.001141, 5.702053, 1.905548], [1.907066, 3.812083, 1.9117], [1.900914, 5.702053, 0.005775], [0.001141, 3.823691, 3.826963], [0.001141, 5.702053, 5.705325], [1.907436, 3.804838, 5.705325], [1.907436, 5.702053, 3.80811], [0.001141, 3.823691, 7.583687], [0.001141, 5.702053, 9.505102], [1.907066, 3.812083, 9.49895], [1.907436, 5.702053, 7.60254], [0.001141, 7.628563, 0.005775], [0.001141, 9.43112, 1.976259], [1.907066, 7.592023, 1.9117], [1.971625, 9.43112, 0.005775], [0.001141, 7.580416, 3.826963], [0.001141, 9.501831, 5.705325], [1.907436, 7.599269, 5.705325], [1.907066, 9.495678, 3.815355], [0.001141, 7.580416, 7.583687], [0.001141, 9.43112, 9.434391], [1.907066, 7.592023, 9.49895], [1.907066, 9.495678, 7.595295], [3.774181, 0.002503, 0.005775], [3.810721, 1.908428, 1.9117], [5.700691, 0.002503, 1.905548], [5.700691, 1.902276, 0.005775], [3.822329, 0.002503, 3.826963], [3.803476, 1.908798, 5.705325], [5.700691, 0.002503, 5.705325], [5.700691, 1.908798, 3.80811], [3.822329, 0.002503, 7.583687], [3.810721, 1.908428, 9.49895], [5.700691, 0.002503, 9.505102], [5.700691, 1.908798, 7.60254], [3.822329, 3.823691, 0.005775], [3.803476, 5.702053, 1.91207], [5.700691, 3.804838, 1.91207], [5.700691, 5.702053, 0.005775], [3.803923, 3.805285, 3.808557], [3.803939, 5.702053, 5.705325], [5.700691, 3.805302, 5.705325], [5.700691, 5.702053, 3.808573], [3.803923, 3.805285, 7.602093], [3.803476, 5.702053, 9.49858], [5.700691, 3.804838, 9.49858], [5.700691, 5.702053, 7.602077], [3.822329, 7.580416, 0.005775], [3.810721, 9.495678, 1.9117], [5.700691, 7.599269, 1.91207], [5.700691, 9.501831, 0.005775], [3.803923, 7.598821, 3.808557], [3.803476, 9.495308, 5.705325], [5.700691, 7.598805, 5.705325], [5.700691, 9.495308, 3.80811], [3.803923, 7.598821, 7.602093], [3.810721, 9.495678, 9.49895], [5.700691, 7.599269, 9.49858], [5.700691, 9.495308, 7.60254], [7.627201, 0.002503, 0.005775], [7.590661, 1.908428, 1.9117], [9.429758, 0.002503, 1.976259], [9.429758, 1.972987, 0.005775], [7.579054, 0.002503, 3.826963], [7.597907, 1.908798, 5.705325], [9.500469, 0.002503, 5.705325], [9.494316, 1.908428, 3.815355], [7.579054, 0.002503, 7.583687], [7.590661, 1.908428, 9.49895], [9.429758, 0.002503, 9.434391], [9.494316, 1.908428, 7.595295], [7.579054, 3.823691, 0.005775], [7.597907, 5.702053, 1.91207], [9.494316, 3.812083, 1.9117], [9.500469, 5.702053, 0.005775], [7.597459, 3.805285, 3.808557], [7.597443, 5.702053, 5.705325], [9.493946, 3.804838, 5.705325], [9.493946, 5.702053, 3.80811], [7.597459, 3.805285, 7.602093], [7.597907, 5.702053, 9.49858], [9.494316, 3.812083, 9.49895], [9.493946, 5.702053, 7.60254], [7.579054, 7.580416, 0.005775], [7.590661, 9.495678, 1.9117], [9.494316, 7.592023, 1.9117], [9.429758, 9.43112, 0.005775], [7.597459, 7.598821, 3.808557], [7.597907, 9.495308, 5.705325], [9.493946, 7.599269, 5.705325], [9.494316, 9.495678, 3.815355], [7.597459, 7.598821, 7.602093], [7.590661, 9.495678, 9.49895], [9.494316, 7.592023, 9.49895], [9.494316, 9.495678, 7.595295]]}, "relaxed_by_dft_angstrom": {"symbols": ["K", "Rh", "Rh", "Rh", "Rh", "Rh", "Rh", "Rh", "Rh", "Rh", "Rh", "Rh", "Rh", "Rh", "Rh", "Rh", "Rh", "Rh", "Rh", "Rh", "Rh", "Rh", "Rh", "Rh", "Rh", "Rh", "Rh", "Rh", "Rh", "Rh", "Rh", "Rh", "Rh", "Rh", "Rh", "Rh", "Rh", "Rh", "Rh", "Rh", "Rh", "Rh", "Rh", "Rh", "Rh", "Rh", "Rh", "Rh", "Rh", "Rh", "Rh", "Rh", "Rh", "Rh", "Rh", "Rh", "Rh", "Rh", "Rh", "Rh", "Rh", "Rh", "Rh", "Rh", "Rh", "Rh", "Rh", "Rh", "Rh", "Rh", "Rh", "Rh", "Rh", "Rh", "Rh", "Rh", "Rh", "Rh", "Rh", "Rh", "Rh", "Rh", "Rh", "Rh", "Rh", "Rh", "Rh", "Rh", "Rh", "Rh", "Rh", "Rh", "Rh", "Rh", "Rh", "Rh", "Rh", "Rh", "Rh", "Rh", "Rh", "Rh", "Rh", "Rh", "Rh", "Rh", "Rh", "Rh"], "cell": [[11.3991, 0.0, 0.0], [0.0, 11.3991, 0.0], [0.0, 0.0, 11.3991]], "positions": [[0.001141, 0.002503, 0.005775], [0.001141, 1.964311, 1.967583], [1.962949, 0.002503, 1.967583], [1.962949, 1.964311, 0.005775], [0.001141, 0.002503, 3.779824], [0.001141, 1.901701, 5.705325], [1.900339, 0.002503, 5.705325], [1.905873, 1.907235, 3.814564], [0.001141, 0.002503, 7.630826], [0.001141, 1.964311, 9.443067], [1.962949, 0.002503, 9.443067], [1.905873, 1.907235, 7.596086], [0.001141, 3.776552, 0.005775], [0.001141, 5.702053, 1.904973], [1.905873, 3.811292, 1.910507], [1.900339, 5.702053, 0.005775], [0.001141, 3.823643, 3.826915], [0.001141, 5.702053, 5.705325], [1.907501, 3.804615, 5.705325], [1.907501, 5.702053, 3.807886], [0.001141, 3.823643, 7.583735], [0.001141, 5.702053, 9.505677], [1.905873, 3.811292, 9.500143], [1.907501, 5.702053, 7.602764], [0.001141, 7.627554, 0.005775], [0.001141, 9.439795, 1.967583], [1.905873, 7.592814, 1.910507], [1.962949, 9.439795, 0.005775], [0.001141, 7.580463, 3.826915], [0.001141, 9.502405, 5.705325], [1.907501, 7.599492, 5.705325], [1.905873, 9.496872, 3.814564], [0.001141, 7.580463, 7.583735], [0.001141, 9.439795, 9.443067], [1.905873, 7.592814, 9.500143], [1.905873, 9.496872, 7.596086], [3.77519, 0.002503, 0.005775], [3.80993, 1.907235, 1.910507], [5.700691, 0.002503, 1.904973], [5.700691, 1.901701, 0.005775], [3.822281, 0.002503, 3.826915], [3.803253, 1.908863, 5.705325], [5.700691, 0.002503, 5.705325], [5.700691, 1.908863, 3.807886], [3.822281, 0.002503, 7.583735], [3.80993, 1.907235, 9.500143], [5.700691, 0.002503, 9.505677], [5.700691, 1.908863, 7.602764], [3.822281, 3.823643, 0.005775], [3.803253, 5.702053, 1.912135], [5.700691, 3.804615, 1.912135], [5.700691, 5.702053, 0.005775], [3.802183, 3.803545, 3.806817], [3.804588, 5.702053, 5.705325], [5.700691, 3.80595, 5.705325], [5.700691, 5.702053, 3.809222], [3.802183, 3.803545, 7.603833], [3.803253, 5.702053, 9.498515], [5.700691, 3.804615, 9.498515], [5.700691, 5.702053, 7.601428], [3.822281, 7.580463, 0.005775], [3.80993, 9.496872, 1.910507], [5.700691, 7.599492, 1.912135], [5.700691, 9.502405, 0.005775], [3.802183, 7.600561, 3.806817], [3.803253, 9.495243, 5.705325], [5.700691, 7.598157, 5.705325], [5.700691, 9.495243, 3.807886], [3.802183, 7.600561, 7.603833], [3.80993, 9.496872, 9.500143], [5.700691, 7.599492, 9.498515], [5.700691, 9.495243, 7.602764], [7.626192, 0.002503, 0.005775], [7.591452, 1.907235, 1.910507], [9.438433, 0.002503, 1.967583], [9.438433, 1.964311, 0.005775], [7.579101, 0.002503, 3.826915], [7.59813, 1.908863, 5.705325], [9.501043, 0.002503, 5.705325], [9.49551, 1.907235, 3.814564], [7.579101, 0.002503, 7.583735], [7.591452, 1.907235, 9.500143], [9.438433, 0.002503, 9.443067], [9.49551, 1.907235, 7.596086], [7.579101, 3.823643, 0.005775], [7.59813, 5.702053, 1.912135], [9.49551, 3.811292, 1.910507], [9.501043, 5.702053, 0.005775], [7.599199, 3.803545, 3.806817], [7.596795, 5.702053, 5.705325], [9.493881, 3.804615, 5.705325], [9.493881, 5.702053, 3.807886], [7.599199, 3.803545, 7.603833], [7.59813, 5.702053, 9.498515], [9.49551, 3.811292, 9.500143], [9.493881, 5.702053, 7.602764], [7.579101, 7.580463, 0.005775], [7.591452, 9.496872, 1.910507], [9.49551, 7.592814, 1.910507], [9.438433, 9.439795, 0.005775], [7.599199, 7.600561, 3.806817], [7.59813, 9.495243, 5.705325], [9.493881, 7.599492, 5.705325], [9.49551, 9.496872, 3.814564], [7.599199, 7.600561, 7.603833], [7.591452, 9.496872, 9.500143], [9.49551, 7.592814, 9.500143], [9.49551, 9.496872, 7.596086]]}}, {"cell": "clean Σ5(210) tilt boundary", "k_mesh": [4, 4, 2], "energy_eV": -564531.9694971903, "stress_GPa": [[2.7026, -0.0021, 0.0071], [-0.0021, 3.1722, 0.1587], [0.0071, 0.1587, -0.5658]], "total_site_moment_bohr_magnetons": 0.0, "start_made_by": "relaxation in the learned potential PET-OMat", "start_angstrom": {"symbols": ["Rh", "Rh", "Rh", "Rh", "Rh", "Rh", "Rh", "Rh", "Rh", "Rh", "Rh", "Rh", "Rh", "Rh", "Rh", "Rh", "Rh", "Rh", "Rh", "Rh", "Rh", "Rh", "Rh", "Rh", "Rh", "Rh", "Rh", "Rh", "Rh", "Rh", "Rh", "Rh", "Rh", "Rh", "Rh", "Rh", "Rh", "Rh", "Rh", "Rh", "Rh", "Rh", "Rh", "Rh", "Rh", "Rh", "Rh", "Rh", "Rh", "Rh", "Rh", "Rh", "Rh", "Rh", "Rh", "Rh", "Rh", "Rh", "Rh", "Rh", "Rh", "Rh", "Rh", "Rh", "Rh", "Rh", "Rh", "Rh", "Rh", "Rh", "Rh", "Rh", "Rh", "Rh", "Rh", "Rh", "Rh", "Rh", "Rh", "Rh", "Rh", "Rh", "Rh", "Rh", "Rh", "Rh", "Rh", "Rh"], "cell": [[7.5994, 0.0, 0.0], [0.0, 8.496387, -0.0], [1.89985, 0.849639, 19.427952]], "positions": [[7.596911, 0.836506, 15.005157], [1.896369, 2.531126, 16.192965], [7.596736, 4.255372, 16.850908], [7.596202, 1.684321, 17.705224], [1.896916, 3.423591, 18.623136], [9.496201, 0.852896, 19.439225], [1.896686, 1.680757, 0.827361], [3.796801, 3.420027, 1.745274], [3.796267, 0.848975, 2.59959], [1.897233, 2.573221, 3.257532], [1.896242, 8.516035, 4.44534], [1.897138, 2.530826, 13.818688], [3.796963, 4.25387, 13.189652], [7.596602, 1.695828, 12.287103], [1.897002, 3.428411, 11.379844], [1.896753, 0.853775, 10.612865], [7.596351, 2.552174, 9.725249], [1.896849, 4.250572, 8.837632], [1.896601, 1.675936, 8.070653], [3.7964, 3.408519, 7.163394], [7.59604, 0.850477, 6.260846], [1.896464, 2.573521, 5.631809], [1.897361, 5.0847, 15.005157], [3.796219, 6.77932, 16.192965], [1.897186, 8.503566, 16.850908], [1.896652, 5.932514, 17.705224], [3.796766, 7.671784, 18.623136], [3.796651, 5.10109, 19.439225], [3.796536, 5.928951, 0.827361], [5.696651, 7.668221, 1.745274], [5.696117, 5.097169, 2.59959], [3.797083, 6.821415, 3.257532], [3.796092, 4.267841, 4.44534], [3.796988, 6.77902, 13.818688], [5.696813, 8.502064, 13.189652], [1.897052, 5.944022, 12.287103], [3.796852, 7.676605, 11.379844], [3.796603, 5.101969, 10.612865], [1.896801, 6.800368, 9.725249], [3.796699, 8.498766, 8.837632], [3.796451, 5.92413, 8.070653], [5.69625, 7.656713, 7.163394], [1.89649, 5.098671, 6.260846], [3.796314, 6.821715, 5.631809], [3.797211, 0.836506, 15.005157], [5.696069, 2.531126, 16.192965], [3.797036, 4.255372, 16.850908], [3.796502, 1.684321, 17.705224], [5.696616, 3.423591, 18.623136], [5.696501, 0.852896, 19.439225], [5.696386, 1.680757, 0.827361], [7.596501, 3.420027, 1.745274], [7.595967, 0.848975, 2.59959], [5.696933, 2.573221, 3.257532], [5.695942, 8.516035, 4.44534], [5.696838, 2.530826, 13.818688], [7.596663, 4.25387, 13.189652], [3.796902, 1.695828, 12.287103], [5.696702, 3.428411, 11.379844], [5.696453, 0.853775, 10.612865], [3.796651, 2.552174, 9.725249], [5.696549, 4.250572, 8.837632], [5.696301, 1.675936, 8.070653], [7.5961, 3.408519, 7.163394], [3.79634, 0.850477, 6.260846], [5.696164, 2.573521, 5.631809], [5.697061, 5.0847, 15.005157], [7.595919, 6.77932, 16.192965], [5.696886, 8.503566, 16.850908], [5.696352, 5.932514, 17.705224], [7.596466, 7.671784, 18.623136], [7.596351, 5.10109, 19.439225], [7.596236, 5.928951, 0.827361], [1.896951, 7.668221, 1.745274], [1.896417, 5.097169, 2.59959], [7.596783, 6.821415, 3.257532], [7.595792, 4.267841, 4.44534], [7.596688, 6.77902, 13.818688], [1.897113, 8.502064, 13.189652], [5.696752, 5.944022, 12.287103], [7.596552, 7.676605, 11.379844], [7.596303, 5.101969, 10.612865], [5.696501, 6.800368, 9.725249], [7.596399, 8.498766, 8.837632], [7.596151, 5.92413, 8.070653], [1.89655, 7.656713, 7.163394], [5.69619, 5.098671, 6.260846], [7.596014, 6.821715, 5.631809]]}, "relaxed_by_dft_angstrom": {"symbols": ["Rh", "Rh", "Rh", "Rh", "Rh", "Rh", "Rh", "Rh", "Rh", "Rh", "Rh", "Rh", "Rh", "Rh", "Rh", "Rh", "Rh", "Rh", "Rh", "Rh", "Rh", "Rh", "Rh", "Rh", "Rh", "Rh", "Rh", "Rh", "Rh", "Rh", "Rh", "Rh", "Rh", "Rh", "Rh", "Rh", "Rh", "Rh", "Rh", "Rh", "Rh", "Rh", "Rh", "Rh", "Rh", "Rh", "Rh", "Rh", "Rh", "Rh", "Rh", "Rh", "Rh", "Rh", "Rh", "Rh", "Rh", "Rh", "Rh", "Rh", "Rh", "Rh", "Rh", "Rh", "Rh", "Rh", "Rh", "Rh", "Rh", "Rh", "Rh", "Rh", "Rh", "Rh", "Rh", "Rh", "Rh", "Rh", "Rh", "Rh", "Rh", "Rh", "Rh", "Rh", "Rh", "Rh", "Rh", "Rh"], "cell": [[7.5994, 0.0, 0.0], [0.0, 8.496387, 0.0], [1.89985, 0.849639, 19.427952]], "positions": [[7.595962, 0.841296, 15.005958], [1.896758, 2.525566, 16.189626], [7.596158, 4.248913, 16.848943], [7.596286, 1.689015, 17.716174], [1.896842, 3.413995, 18.619415], [9.496201, 0.852897, 19.439225], [1.896761, 1.690352, 0.831082], [3.796716, 3.415333, 1.734323], [3.796845, 0.855435, 2.601555], [1.896845, 2.578782, 3.260871], [1.89719, 8.511245, 4.444539], [1.896626, 2.529513, 13.820144], [3.796508, 4.249525, 13.188499], [7.596105, 1.703137, 12.272318], [1.896562, 3.425291, 11.381947], [1.896592, 0.853884, 10.609467], [7.596351, 2.552174, 9.725249], [1.89701, 4.250464, 8.84103], [1.89704, 1.679057, 8.068551], [3.796898, 3.40121, 7.178179], [7.596494, 0.854823, 6.261998], [1.896976, 2.574835, 5.630353], [1.896412, 5.08949, 15.005958], [3.796608, 6.773759, 16.189626], [1.896608, 8.497106, 16.848943], [1.896736, 5.937208, 17.716174], [3.796692, 7.662189, 18.619415], [3.796651, 5.10109, 19.439225], [3.796611, 5.938546, 0.831082], [5.696566, 7.663527, 1.734323], [5.696695, 5.103628, 2.601555], [3.796695, 6.826975, 3.260871], [3.79704, 4.263051, 4.444539], [3.796476, 6.777706, 13.820144], [5.696358, 8.497718, 13.188499], [1.896555, 5.951331, 12.272318], [3.796412, 7.673484, 11.381947], [3.796442, 5.102077, 10.609467], [1.896801, 6.800367, 9.725249], [3.79686, 8.498657, 8.84103], [3.79689, 5.92725, 8.068551], [5.696748, 7.649404, 7.178179], [1.896944, 5.103017, 6.261998], [3.796826, 6.823028, 5.630353], [3.796262, 0.841296, 15.005958], [5.696458, 2.525566, 16.189626], [3.796458, 4.248913, 16.848943], [3.796586, 1.689015, 17.716174], [5.696542, 3.413995, 18.619415], [5.696501, 0.852897, 19.439225], [5.696461, 1.690352, 0.831082], [7.596416, 3.415333, 1.734323], [7.596545, 0.855435, 2.601555], [5.696545, 2.578782, 3.260871], [5.69689, 8.511245, 4.444539], [5.696326, 2.529513, 13.820144], [7.596208, 4.249525, 13.188499], [3.796405, 1.703137, 12.272318], [5.696262, 3.425291, 11.381947], [5.696292, 0.853884, 10.609467], [3.796651, 2.552174, 9.725249], [5.69671, 4.250464, 8.84103], [5.69674, 1.679057, 8.068551], [7.596598, 3.40121, 7.178179], [3.796794, 0.854823, 6.261998], [5.696676, 2.574835, 5.630353], [5.696112, 5.08949, 15.005958], [7.596308, 6.773759, 16.189626], [5.696308, 8.497106, 16.848943], [5.696436, 5.937208, 17.716174], [7.596392, 7.662189, 18.619415], [7.596351, 5.10109, 19.439225], [7.596311, 5.938546, 0.831082], [1.896866, 7.663527, 1.734323], [1.896995, 5.103628, 2.601555], [7.596395, 6.826975, 3.260871], [7.59674, 4.263051, 4.444539], [7.596176, 6.777706, 13.820144], [1.896658, 8.497718, 13.188499], [5.696255, 5.951331, 12.272318], [7.596112, 7.673484, 11.381947], [7.596142, 5.102077, 10.609467], [5.696501, 6.800367, 9.725249], [7.59656, 8.498657, 8.84103], [7.59659, 5.92725, 8.068551], [1.897048, 7.649404, 7.178179], [5.696644, 5.103017, 6.261998], [7.596526, 6.823028, 5.630353]]}}, {"cell": "Σ5(210) tilt boundary with one K", "site": "in place of one Rh, 0.0 Å from site 2, 12 neighbours at 2.89–2.94 Å and the next at 3.80", "energy_from_the_grain_eV": -2.074, "k_mesh": [4, 4, 2], "energy_eV": -559656.8701167316, "stress_GPa": [[0.6394, -0.0037, 0.007], [-0.0037, 1.1361, 0.127], [0.007, 0.127, -3.388]], "total_site_moment_bohr_magnetons": 0.0, "start_made_by": "relaxation in the learned potential PET-OMat", "start_angstrom": {"symbols": ["Rh", "Rh", "Rh", "Rh", "Rh", "Rh", "Rh", "Rh", "Rh", "Rh", "Rh", "Rh", "Rh", "Rh", "Rh", "Rh", "Rh", "Rh", "Rh", "Rh", "Rh", "Rh", "K", "Rh", "Rh", "Rh", "Rh", "Rh", "Rh", "Rh", "Rh", "Rh", "Rh", "Rh", "Rh", "Rh", "Rh", "Rh", "Rh", "Rh", "Rh", "Rh", "Rh", "Rh", "Rh", "Rh", "Rh", "Rh", "Rh", "Rh", "Rh", "Rh", "Rh", "Rh", "Rh", "Rh", "Rh", "Rh", "Rh", "Rh", "Rh", "Rh", "Rh", "Rh", "Rh", "Rh", "Rh", "Rh", "Rh", "Rh", "Rh", "Rh", "Rh", "Rh", "Rh", "Rh", "Rh", "Rh", "Rh", "Rh", "Rh", "Rh", "Rh", "Rh", "Rh", "Rh", "Rh", "Rh"], "cell": [[7.5994, 0.0, 0.0], [0.0, 8.496387, 0.0], [1.89985, 0.849639, 19.427952]], "positions": [[7.584511, 0.851353, 15.011194], [1.897891, 2.430224, 16.213007], [7.542138, 4.22864, 16.996788], [7.59267, 1.67592, 17.741579], [1.898351, 3.423918, 18.612667], [9.498191, 0.859052, 19.465556], [1.895632, 1.696523, 0.851958], [3.798354, 3.428196, 1.778036], [3.798418, 0.868719, 2.637235], [1.89185, 2.583055, 3.275182], [1.896933, 8.518796, 4.455667], [1.894962, 2.432665, 13.804176], [3.859011, 4.224194, 13.05052], [7.587981, 1.683541, 12.260291], [1.895289, 3.433658, 11.403917], [1.895021, 0.858103, 10.596371], [7.596484, 2.553708, 9.715491], [1.895724, 4.249872, 8.834038], [1.895517, 1.682931, 8.060315], [3.793089, 3.404389, 7.172379], [7.592743, 0.861982, 6.256073], [1.89538, 2.578736, 5.635609], [1.89648, 5.089006, 15.012221], [3.892232, 6.820867, 16.209156], [1.898126, 8.436764, 16.876675], [1.898294, 5.984088, 17.80049], [3.798243, 7.664386, 18.665045], [3.793759, 5.112076, 19.497153], [3.798303, 5.945329, 0.871944], [5.698336, 7.677392, 1.765602], [5.698453, 5.113746, 2.645876], [3.79868, 6.841154, 3.277786], [3.795379, 4.264638, 4.461147], [3.888662, 6.814837, 13.807322], [5.695447, 8.525269, 13.130882], [1.895648, 5.997578, 12.196951], [3.793381, 7.672772, 11.347855], [3.788284, 5.107431, 10.566278], [1.895247, 6.818201, 9.680841], [3.796198, 8.507519, 8.821723], [3.795217, 5.9302, 8.046894], [5.696215, 7.65524, 7.166786], [1.895673, 5.108051, 6.258392], [3.794147, 6.829963, 5.631045], [3.806574, 0.849639, 15.010972], [5.697868, 2.539936, 16.202254], [3.853295, 4.228502, 16.996221], [3.803887, 1.676103, 17.741726], [5.698072, 3.398028, 18.68609], [5.698211, 0.858287, 19.494799], [5.700916, 1.696418, 0.851534], [7.598377, 3.417767, 1.754335], [7.598449, 0.866118, 2.6242], [5.705123, 2.582415, 3.274301], [5.696448, 8.519467, 4.451719], [5.694559, 2.53501, 13.82136], [7.530793, 4.224212, 13.051319], [3.802388, 1.683302, 12.260178], [5.694905, 3.405092, 11.327858], [5.694976, 0.851642, 10.568854], [3.793115, 2.553654, 9.715735], [5.695061, 4.256609, 8.816905], [5.695244, 1.68363, 8.05167], [7.598412, 3.404729, 7.172785], [3.798229, 0.862539, 6.256392], [5.695274, 2.584786, 5.632767], [5.69388, 5.086981, 15.013508], [7.503947, 6.821203, 16.20769], [5.697997, 8.528241, 16.922434], [5.698416, 5.942436, 17.786703], [7.598342, 7.664077, 18.664427], [7.60299, 5.111975, 19.497475], [7.597792, 5.956487, 0.885749], [1.89861, 7.677175, 1.765668], [1.898604, 5.113933, 2.645347], [7.597998, 6.843995, 3.276831], [7.597608, 4.262841, 4.458707], [7.501038, 6.813512, 13.807459], [1.89498, 8.431887, 13.179289], [5.69511, 5.954151, 12.207787], [7.596311, 7.672372, 11.34821], [7.601577, 5.107272, 10.566457], [5.694598, 6.8048, 9.695342], [7.59432, 8.507413, 8.821882], [7.595202, 5.929529, 8.048469], [1.895531, 7.655921, 7.171057], [5.69559, 5.110426, 6.25609], [7.596252, 6.828237, 5.630322]]}, "relaxed_by_dft_angstrom": {"symbols": ["Rh", "Rh", "Rh", "Rh", "Rh", "Rh", "Rh", "Rh", "Rh", "Rh", "Rh", "Rh", "Rh", "Rh", "Rh", "Rh", "Rh", "Rh", "Rh", "Rh", "Rh", "Rh", "K", "Rh", "Rh", "Rh", "Rh", "Rh", "Rh", "Rh", "Rh", "Rh", "Rh", "Rh", "Rh", "Rh", "Rh", "Rh", "Rh", "Rh", "Rh", "Rh", "Rh", "Rh", "Rh", "Rh", "Rh", "Rh", "Rh", "Rh", "Rh", "Rh", "Rh", "Rh", "Rh", "Rh", "Rh", "Rh", "Rh", "Rh", "Rh", "Rh", "Rh", "Rh", "Rh", "Rh", "Rh", "Rh", "Rh", "Rh", "Rh", "Rh", "Rh", "Rh", "Rh", "Rh", "Rh", "Rh", "Rh", "Rh", "Rh", "Rh", "Rh", "Rh", "Rh", "Rh", "Rh", "Rh"], "cell": [[7.5994, 0.0, 0.0], [0.0, 8.496387, 0.0], [1.89985, 0.849639, 19.427952]], "positions": [[7.58787, 0.842411, 15.00992], [1.89751, 2.433836, 16.210721], [7.542669, 4.233434, 17.002118], [7.590046, 1.680234, 17.737971], [1.897796, 3.427965, 18.614007], [9.497142, 0.85787, 19.468631], [1.892409, 1.694085, 0.850952], [3.797968, 3.429234, 1.778582], [3.797516, 0.867503, 2.637909], [1.891758, 2.582317, 3.274359], [1.897207, 8.520561, 4.455184], [1.896011, 2.42884, 13.805138], [3.859411, 4.226923, 13.048798], [7.586268, 1.68641, 12.262164], [1.895956, 3.436868, 11.402643], [1.895497, 0.854996, 10.595012], [7.600111, 2.552251, 9.716726], [1.89647, 4.250245, 8.832147], [1.896383, 1.681548, 8.058642], [3.791463, 3.404827, 7.172689], [7.592117, 0.862243, 6.252942], [1.896209, 2.578604, 5.634861], [1.896737, 5.065559, 15.008265], [3.880394, 6.818019, 16.212741], [1.897548, 8.438265, 16.876602], [1.897331, 5.979167, 17.78012], [3.797111, 7.668144, 18.664313], [3.791779, 5.113456, 19.499116], [3.797932, 5.944318, 0.868316], [5.69758, 7.677079, 1.764857], [5.697757, 5.113791, 2.648487], [3.797705, 6.839715, 3.278266], [3.794785, 4.265259, 4.460397], [3.882301, 6.817034, 13.810982], [5.695789, 8.532142, 13.136036], [1.896095, 5.988599, 12.220132], [3.794015, 7.672874, 11.349065], [3.78911, 5.107905, 10.567195], [1.896384, 6.813688, 9.679742], [3.796405, 8.506076, 8.821379], [3.797627, 5.930385, 8.046625], [5.696509, 7.656557, 7.165411], [1.897132, 5.1078, 6.253944], [3.794293, 6.832983, 5.631086], [3.804728, 0.842567, 15.009628], [5.697233, 2.54544, 16.201097], [3.851835, 4.233892, 17.00209], [3.804343, 1.68039, 17.73827], [5.697265, 3.403269, 18.691193], [5.697263, 0.857727, 19.491165], [5.702309, 1.694172, 0.849908], [7.596791, 3.416658, 1.755942], [7.597323, 0.864238, 2.626784], [5.70394, 2.578883, 3.27462], [5.696569, 8.519512, 4.454349], [5.694983, 2.53974, 13.822295], [7.531853, 4.226983, 13.049319], [3.804942, 1.685906, 12.262332], [5.695525, 3.405272, 11.320483], [5.695697, 0.849595, 10.570125], [3.791119, 2.551832, 9.717206], [5.695371, 4.257718, 8.813202], [5.695656, 1.681533, 8.05132], [7.600315, 3.405779, 7.172488], [3.800098, 0.862609, 6.253442], [5.69566, 2.587723, 5.633595], [5.696549, 5.095008, 15.008971], [7.514578, 6.818818, 16.212763], [5.697128, 8.534973, 16.913414], [5.697408, 5.941074, 17.781175], [7.597325, 7.668267, 18.664728], [7.60303, 5.113782, 19.499337], [7.596588, 5.953687, 0.88696], [1.89776, 7.676743, 1.764385], [1.897285, 5.114289, 2.644538], [7.597752, 6.842348, 3.278594], [7.598407, 4.264105, 4.460522], [7.508788, 6.816501, 13.810998], [1.895818, 8.42962, 13.175047], [5.695362, 5.949921, 12.220245], [7.597039, 7.673106, 11.349491], [7.601853, 5.108021, 10.567312], [5.695423, 6.801755, 9.700584], [7.595328, 8.506162, 8.8216], [7.594078, 5.92854, 8.049736], [1.895261, 7.657107, 7.168677], [5.69501, 5.109648, 6.250306], [7.596719, 6.830499, 5.631554]]}}, {"cell": "Σ5(210) tilt boundary with one K", "site": "in place of one Rh, 0.6 Å from site 3, 15 neighbours at 2.71–3.43 Å and the next at 3.72", "energy_from_the_grain_eV": -1.918, "k_mesh": [4, 4, 2], "energy_eV": -559656.7756103607, "stress_GPa": [[0.6044, -0.0044, 0.0019], [-0.0044, 0.4396, -0.4117], [0.0019, -0.4117, -1.9444]], "total_site_moment_bohr_magnetons": 0.0, "start_made_by": "relaxation in the learned potential PET-OMat", "start_angstrom": {"symbols": ["Rh", "Rh", "Rh", "Rh", "Rh", "Rh", "Rh", "Rh", "Rh", "Rh", "Rh", "Rh", "Rh", "Rh", "Rh", "Rh", "Rh", "Rh", "Rh", "Rh", "Rh", "Rh", "Rh", "Rh", "Rh", "Rh", "Rh", "Rh", "Rh", "Rh", "Rh", "Rh", "Rh", "Rh", "Rh", "Rh", "Rh", "Rh", "Rh", "Rh", "Rh", "Rh", "Rh", "Rh", "Rh", "Rh", "Rh", "Rh", "Rh", "Rh", "Rh", "Rh", "Rh", "Rh", "Rh", "Rh", "K", "Rh", "Rh", "Rh", "Rh", "Rh", "Rh", "Rh", "Rh", "Rh", "Rh", "Rh", "Rh", "Rh", "Rh", "Rh", "Rh", "Rh", "Rh", "Rh", "Rh", "Rh", "Rh", "Rh", "Rh", "Rh", "Rh", "Rh", "Rh", "Rh", "Rh", "Rh"], "cell": [[7.5994, 0.0, 0.0], [0.0, 8.496387, 0.0], [1.89985, 0.849639, 19.427952]], "positions": [[7.595557, 0.87794, 14.990821], [1.897486, 2.708546, 16.149525], [7.596136, 4.368919, 16.927881], [7.596641, 1.82705, 17.709872], [1.893947, 3.526884, 18.640543], [9.49316, 0.97715, 19.438063], [1.897348, 1.808153, 0.841448], [3.79757, 3.526929, 1.7528], [3.798922, 0.961149, 2.613029], [1.897438, 2.694428, 3.25796], [1.897152, 8.527955, 4.42557], [2.037107, 2.285219, 13.808628], [3.796242, 4.15937, 13.200074], [7.596445, 1.549384, 12.252579], [1.901355, 3.301304, 11.381669], [1.885038, 0.729137, 10.568059], [7.595888, 2.455376, 9.734842], [1.895652, 4.149235, 8.837626], [1.898701, 1.586582, 8.059089], [3.796737, 3.317752, 7.159974], [7.595484, 0.776393, 6.25497], [1.893573, 2.479208, 5.617802], [2.056084, 5.331287, 15.174859], [3.796714, 6.935142, 16.234767], [1.892853, 8.631194, 16.857527], [1.891852, 6.066295, 17.771085], [3.797116, 7.795126, 18.652341], [3.797336, 5.221591, 19.478221], [3.795152, 6.061886, 0.860689], [5.698045, 7.774217, 1.733911], [5.698175, 5.210379, 2.62644], [3.797869, 6.960809, 3.26241], [3.795857, 4.267932, 4.426519], [3.796482, 6.687537, 13.786084], [5.66355, 8.375184, 13.124712], [1.888856, 5.879679, 12.235868], [3.79594, 7.553716, 11.340024], [3.796611, 4.983801, 10.610242], [1.894384, 6.688814, 9.692371], [3.796391, 8.395668, 8.812866], [3.796315, 5.825577, 8.060225], [5.693543, 7.562452, 7.157182], [1.898355, 5.022004, 6.254364], [3.796173, 6.718619, 5.614703], [3.795511, 0.741653, 14.996165], [5.694427, 2.708648, 16.148804], [3.796293, 4.34932, 16.939819], [3.796675, 1.811346, 17.719335], [5.700336, 3.526881, 18.640032], [5.700594, 0.977317, 19.438085], [5.696883, 1.804934, 0.845794], [7.597307, 3.527105, 1.752826], [7.596436, 0.960784, 2.613351], [5.697297, 2.696381, 3.25889], [5.696385, 8.526637, 4.421778], [5.556476, 2.283912, 13.807991], [7.595709, 4.070915, 13.760542], [3.796385, 1.585865, 12.155509], [5.690004, 3.300895, 11.381002], [5.707377, 0.729094, 10.56774], [3.796207, 2.452348, 9.684237], [5.697437, 4.149367, 8.837343], [5.693976, 1.586674, 8.058923], [7.596317, 3.312871, 7.174371], [3.796624, 0.776736, 6.249029], [5.698547, 2.478584, 5.617491], [5.534323, 5.331142, 15.174621], [7.596589, 6.863926, 16.193322], [5.70062, 8.631335, 16.857895], [5.702447, 6.066362, 17.771066], [7.596442, 7.790603, 18.627412], [7.596653, 5.230372, 19.481258], [7.598573, 6.061047, 0.859721], [1.897164, 7.780271, 1.744444], [1.897269, 5.210514, 2.627737], [7.596457, 6.961, 3.264594], [7.597024, 4.263704, 4.432941], [7.595706, 6.877672, 13.822433], [1.928857, 8.375737, 13.125885], [5.70376, 5.879442, 12.235606], [7.59567, 7.524285, 11.332894], [7.595827, 4.981339, 10.605044], [5.698025, 6.688897, 9.692542], [7.596071, 8.397491, 8.80241], [7.59602, 5.827769, 8.046144], [1.899744, 7.562774, 7.156954], [5.694118, 5.021813, 6.254051], [7.595592, 6.718741, 5.618726]]}, "relaxed_by_dft_angstrom": {"symbols": ["Rh", "Rh", "Rh", "Rh", "Rh", "Rh", "Rh", "Rh", "Rh", "Rh", "Rh", "Rh", "Rh", "Rh", "Rh", "Rh", "Rh", "Rh", "Rh", "Rh", "Rh", "Rh", "Rh", "Rh", "Rh", "Rh", "Rh", "Rh", "Rh", "Rh", "Rh", "Rh", "Rh", "Rh", "Rh", "Rh", "Rh", "Rh", "Rh", "Rh", "Rh", "Rh", "Rh", "Rh", "Rh", "Rh", "Rh", "Rh", "Rh", "Rh", "Rh", "Rh", "Rh", "Rh", "Rh", "Rh", "K", "Rh", "Rh", "Rh", "Rh", "Rh", "Rh", "Rh", "Rh", "Rh", "Rh", "Rh", "Rh", "Rh", "Rh", "Rh", "Rh", "Rh", "Rh", "Rh", "Rh", "Rh", "Rh", "Rh", "Rh", "Rh", "Rh", "Rh", "Rh", "Rh", "Rh", "Rh"], "cell": [[7.5994, 0.0, 0.0], [0.0, 8.496387, 0.0], [1.89985, 0.849639, 19.427952]], "positions": [[7.596604, 0.874122, 15.00156], [1.892781, 2.718273, 16.145121], [7.596485, 4.381152, 16.926876], [7.596474, 1.837819, 17.709404], [1.896399, 3.537023, 18.634322], [9.493286, 0.982169, 19.436127], [1.896898, 1.813846, 0.839961], [3.796383, 3.535428, 1.753748], [3.798913, 0.968602, 2.609967], [1.896433, 2.703404, 3.25682], [1.897455, 8.536758, 4.417652], [2.029718, 2.278888, 13.808771], [3.796243, 4.162271, 13.198], [7.59583, 1.544029, 12.253027], [1.894414, 3.295081, 11.384694], [1.885306, 0.723665, 10.573306], [7.595955, 2.450569, 9.735959], [1.895783, 4.139551, 8.842716], [1.897589, 1.574694, 8.060245], [3.796596, 3.314046, 7.160352], [7.596128, 0.765885, 6.253844], [1.894593, 2.468864, 5.615984], [2.04371, 5.339751, 15.175288], [3.797056, 6.940255, 16.236806], [1.888117, 8.640574, 16.854535], [1.894367, 6.075541, 17.76613], [3.797275, 7.807862, 18.647069], [3.797524, 5.227381, 19.473711], [3.794204, 6.067813, 0.861203], [5.697675, 7.785357, 1.738516], [5.697344, 5.219063, 2.630146], [3.796741, 6.971419, 3.263737], [3.795547, 4.26854, 4.422681], [3.79589, 6.686926, 13.787316], [5.664395, 8.37137, 13.130613], [1.887847, 5.867777, 12.247987], [3.796114, 7.557715, 11.340053], [3.795955, 4.979238, 10.618586], [1.894739, 6.680357, 9.693085], [3.796371, 8.383896, 8.809128], [3.796732, 5.812342, 8.070471], [5.693104, 7.555241, 7.154042], [1.898318, 5.013027, 6.251853], [3.796606, 6.702667, 5.6118], [3.796136, 0.73645, 14.997968], [5.701302, 2.717811, 16.14535], [3.797278, 4.357187, 16.926963], [3.797, 1.818295, 17.704105], [5.697577, 3.536881, 18.634413], [5.700043, 0.982381, 19.43684], [5.697067, 1.813504, 0.840498], [7.597271, 3.536951, 1.752216], [7.595165, 0.969312, 2.609283], [5.697711, 2.708052, 3.25732], [5.69614, 8.537396, 4.415313], [5.562585, 2.279103, 13.809256], [7.596112, 4.072031, 13.759227], [3.796286, 1.57921, 12.170901], [5.697694, 3.295247, 11.384114], [5.70707, 0.723566, 10.573485], [3.796237, 2.441279, 9.681153], [5.697064, 4.139521, 8.841998], [5.695327, 1.575165, 8.060657], [7.596219, 3.306127, 7.175514], [3.796748, 0.765289, 6.242438], [5.698336, 2.467047, 5.6153], [5.548884, 5.339811, 15.173787], [7.596898, 6.875095, 16.199855], [5.705669, 8.640167, 16.854743], [5.699151, 6.075159, 17.76526], [7.596332, 7.80129, 18.631534], [7.59593, 5.238908, 19.48348], [7.599129, 6.066283, 0.858829], [1.896349, 7.790341, 1.744195], [1.896884, 5.218554, 2.629285], [7.59703, 6.972981, 3.265431], [7.598242, 4.267274, 4.427316], [7.595357, 6.864426, 13.824273], [1.927707, 8.371121, 13.131022], [5.704218, 5.867805, 12.247947], [7.595757, 7.511065, 11.337219], [7.596026, 4.973202, 10.614271], [5.697725, 6.680115, 9.693592], [7.59612, 8.384856, 8.804993], [7.595724, 5.817301, 8.042924], [1.899437, 7.555042, 7.153924], [5.694731, 5.01278, 6.250543], [7.59582, 6.705841, 5.615048]]}}, {"cell": "Σ5(210) tilt boundary with one K", "site": "in place of one Rh, 0.6 Å from site 3, 15 neighbours at 2.71–3.43 Å and the next at 3.74", "energy_from_the_grain_eV": -1.803, "k_mesh": [4, 4, 2], "energy_eV": -559656.660351005, "stress_GPa": [[0.6508, 0.0006, 0.0059], [0.0006, 0.4365, 0.6877], [0.0059, 0.6877, -1.9467]], "total_site_moment_bohr_magnetons": 0.0, "start_made_by": "relaxation in the learned potential PET-OMat", "start_angstrom": {"symbols": ["Rh", "Rh", "Rh", "Rh", "Rh", "Rh", "Rh", "Rh", "Rh", "Rh", "Rh", "Rh", "Rh", "Rh", "Rh", "Rh", "Rh", "Rh", "Rh", "Rh", "Rh", "Rh", "Rh", "Rh", "Rh", "Rh", "Rh", "Rh", "Rh", "Rh", "Rh", "Rh", "Rh", "Rh", "Rh", "Rh", "Rh", "Rh", "Rh", "Rh", "Rh", "Rh", "Rh", "Rh", "Rh", "Rh", "Rh", "Rh", "Rh", "Rh", "Rh", "Rh", "K", "Rh", "Rh", "Rh", "Rh", "Rh", "Rh", "Rh", "Rh", "Rh", "Rh", "Rh", "Rh", "Rh", "Rh", "Rh", "Rh", "Rh", "Rh", "Rh", "Rh", "Rh", "Rh", "Rh", "Rh", "Rh", "Rh", "Rh", "Rh", "Rh", "Rh", "Rh", "Rh", "Rh", "Rh", "Rh"], "cell": [[7.5994, 0.0, 0.0], [0.0, 8.496387, 0.0], [1.89985, 0.849639, 19.427952]], "positions": [[7.592885, 0.869668, 14.981263], [1.896199, 2.664545, 16.178724], [7.590463, 4.3603, 16.834717], [7.59915, 1.813558, 17.714662], [1.896505, 3.535631, 18.636337], [9.496078, 0.987959, 19.422437], [1.901991, 1.837142, 0.828541], [3.797359, 3.565202, 1.619748], [3.793751, 0.974087, 2.604152], [2.035571, 2.855285, 3.251111], [2.046356, 8.278261, 4.618074], [1.896903, 2.434165, 13.817678], [3.796004, 4.169456, 13.201441], [7.597605, 1.617958, 12.278396], [1.895546, 3.32889, 11.395283], [1.896553, 0.754595, 10.625856], [7.596396, 2.456273, 9.735662], [1.893105, 4.142159, 8.846687], [1.89446, 1.582121, 8.088395], [3.796942, 3.301373, 7.178248], [7.595999, 0.753714, 6.339207], [1.897054, 2.411613, 5.588552], [1.894883, 5.10517, 14.98275], [3.79929, 6.915066, 16.162461], [1.896501, 8.615504, 16.8104], [1.896484, 6.05488, 17.669611], [3.792058, 7.804467, 18.591838], [3.787651, 5.247085, 19.388394], [3.796623, 6.085193, 0.784164], [5.708392, 7.769617, 1.709646], [5.663717, 5.255145, 2.527512], [3.796237, 6.945441, 3.226173], [3.797444, 4.388502, 4.425785], [3.799161, 6.675584, 13.813503], [5.695945, 8.420873, 13.197913], [1.897506, 5.859839, 12.284026], [3.795846, 7.577429, 11.402064], [3.795615, 4.998054, 10.620571], [1.898256, 6.69539, 9.748519], [3.796902, 8.395655, 8.881834], [3.796497, 5.812523, 8.101977], [5.701978, 7.542521, 7.226692], [1.893052, 4.990233, 6.272557], [3.797, 6.680368, 5.674727], [3.798481, 0.870089, 14.981713], [5.695999, 2.643306, 16.165656], [3.801663, 4.36018, 16.834427], [3.793655, 1.813863, 17.714719], [5.696819, 3.545859, 18.578539], [5.696857, 0.993425, 19.433742], [5.6906, 1.836605, 0.828721], [7.596806, 3.595241, 1.716644], [7.599651, 1.066641, 3.196906], [5.557714, 2.853006, 3.250707], [5.54666, 8.282171, 4.615599], [5.697043, 2.435794, 13.807725], [7.597463, 4.171083, 13.195214], [3.795881, 1.62004, 12.276788], [5.696625, 3.330059, 11.390554], [5.696395, 0.755147, 10.624602], [3.796133, 2.454536, 9.732255], [5.700404, 4.142387, 8.845575], [5.699545, 1.58214, 8.087924], [7.597063, 3.285622, 7.168888], [3.796617, 0.779876, 6.347965], [5.696276, 2.412348, 5.588639], [5.696696, 5.100958, 14.977411], [7.592574, 6.915262, 16.162097], [5.696029, 8.614394, 16.839056], [5.69639, 6.063213, 17.684405], [7.601192, 7.804129, 18.592145], [7.605607, 5.24718, 19.388309], [7.596157, 6.107989, 0.782461], [1.883678, 7.769597, 1.708895], [1.93063, 5.255799, 2.526993], [7.595575, 6.750607, 3.263469], [7.596145, 4.25, 4.433261], [7.594423, 6.675611, 13.811951], [1.897768, 8.420641, 13.201779], [5.696242, 5.858729, 12.281239], [7.596069, 7.577166, 11.401468], [7.596819, 5.001466, 10.610437], [5.694445, 6.695413, 9.748501], [7.596492, 8.38702, 8.885652], [7.596315, 5.815254, 8.07871], [1.892962, 7.542483, 7.226912], [5.700706, 4.990402, 6.272957], [7.596188, 6.746196, 5.637097]]}, "relaxed_by_dft_angstrom": {"symbols": ["Rh", "Rh", "Rh", "Rh", "Rh", "Rh", "Rh", "Rh", "Rh", "Rh", "Rh", "Rh", "Rh", "Rh", "Rh", "Rh", "Rh", "Rh", "Rh", "Rh", "Rh", "Rh", "Rh", "Rh", "Rh", "Rh", "Rh", "Rh", "Rh", "Rh", "Rh", "Rh", "Rh", "Rh", "Rh", "Rh", "Rh", "Rh", "Rh", "Rh", "Rh", "Rh", "Rh", "Rh", "Rh", "Rh", "Rh", "Rh", "Rh", "Rh", "Rh", "Rh", "K", "Rh", "Rh", "Rh", "Rh", "Rh", "Rh", "Rh", "Rh", "Rh", "Rh", "Rh", "Rh", "Rh", "Rh", "Rh", "Rh", "Rh", "Rh", "Rh", "Rh", "Rh", "Rh", "Rh", "Rh", "Rh", "Rh", "Rh", "Rh", "Rh", "Rh", "Rh", "Rh", "Rh", "Rh", "Rh"], "cell": [[7.5994, 0.0, 0.0], [0.0, 8.496387, 0.0], [1.89985, 0.849639, 19.427952]], "positions": [[7.593597, 0.874689, 14.978488], [1.896216, 2.675239, 16.177988], [7.590616, 4.368191, 16.837648], [7.602672, 1.818678, 17.718293], [1.897016, 3.54395, 18.639414], [9.496469, 0.996722, 19.431344], [1.899147, 1.840181, 0.82999], [3.796573, 3.571224, 1.632333], [3.799203, 0.971734, 2.597927], [2.028064, 2.855309, 3.251247], [2.032251, 8.280805, 4.612875], [1.896095, 2.424425, 13.815821], [3.793443, 4.160664, 13.198016], [7.595468, 1.609478, 12.281146], [1.895008, 3.322478, 11.393003], [1.896802, 0.747764, 10.629958], [7.596668, 2.448949, 9.728899], [1.894199, 4.137641, 8.845832], [1.897005, 1.574732, 8.086259], [3.796358, 3.298604, 7.160733], [7.596149, 0.7472, 6.332931], [1.89146, 2.408023, 5.585545], [1.895185, 5.106478, 14.982401], [3.799555, 6.929678, 16.158007], [1.896348, 8.621738, 16.802769], [1.896952, 6.067512, 17.67487], [3.790457, 7.812908, 18.594104], [3.78637, 5.253361, 19.392729], [3.796154, 6.082186, 0.781851], [5.710115, 7.783693, 1.721878], [5.662083, 5.257385, 2.531824], [3.796717, 6.944838, 3.226355], [3.796154, 4.399998, 4.426247], [3.801544, 6.662097, 13.813549], [5.694498, 8.413562, 13.204443], [1.896545, 5.853665, 12.286838], [3.796614, 7.57109, 11.40184], [3.794864, 4.991454, 10.62036], [1.898471, 6.692954, 9.744591], [3.796872, 8.39243, 8.876427], [3.796817, 5.805176, 8.096311], [5.699381, 7.538162, 7.217057], [1.889543, 4.984769, 6.268661], [3.796651, 6.682077, 5.675164], [3.798941, 0.877705, 14.980551], [5.696562, 2.649346, 16.170701], [3.802098, 4.368429, 16.836741], [3.78974, 1.819388, 17.718461], [5.69624, 3.560309, 18.578692], [5.696328, 0.997482, 19.438966], [5.694103, 1.841078, 0.828932], [7.59655, 3.604264, 1.715527], [7.593622, 1.068558, 3.190182], [5.565061, 2.85735, 3.251545], [5.561274, 8.278971, 4.613549], [5.697067, 2.429452, 13.809475], [7.599315, 4.161744, 13.195079], [3.797226, 1.613509, 12.281201], [5.697987, 3.323342, 11.387464], [5.696444, 0.748352, 10.627156], [3.796211, 2.451621, 9.730075], [5.699403, 4.138086, 8.845117], [5.696419, 1.574884, 8.085272], [7.596385, 3.279965, 7.165515], [3.79693, 0.775791, 6.334236], [5.702077, 2.407877, 5.585226], [5.697454, 5.08854, 14.969886], [7.593092, 6.927671, 16.159123], [5.696452, 8.625389, 16.853711], [5.69599, 6.069796, 17.68048], [7.602611, 7.812761, 18.594452], [7.606483, 5.253496, 19.39281], [7.596784, 6.122175, 0.78843], [1.882972, 7.784313, 1.723607], [1.931307, 5.256932, 2.533223], [7.595735, 6.765348, 3.263164], [7.597436, 4.257313, 4.442126], [7.590851, 6.663997, 13.812504], [1.898627, 8.410761, 13.208287], [5.696304, 5.85051, 12.281492], [7.596201, 7.567824, 11.402261], [7.597721, 4.994055, 10.612673], [5.694638, 6.69218, 9.745057], [7.59643, 8.382817, 8.883166], [7.596445, 5.806939, 8.079997], [1.894365, 7.539065, 7.216901], [5.704111, 4.984557, 6.268199], [7.597008, 6.739582, 5.641813]]}}, {"cell": "clean Σ9(221) tilt boundary", "k_mesh": [4, 4, 2], "energy_eV": -615856.3910071611, "stress_GPa": [[0.2942, -0.0, -0.0], [-0.0, -0.4854, -0.0], [-0.0, -0.0, -0.7075]], "total_site_moment_bohr_magnetons": 0.0, "start_made_by": "relaxation in the learned potential PET-OMat", "start_angstrom": {"symbols": ["Rh", "Rh", "Rh", "Rh", "Rh", "Rh", "Rh", "Rh", "Rh", "Rh", "Rh", "Rh", "Rh", "Rh", "Rh", "Rh", "Rh", "Rh", "Rh", "Rh", "Rh", "Rh", "Rh", "Rh", "Rh", "Rh", "Rh", "Rh", "Rh", "Rh", "Rh", "Rh", "Rh", "Rh", "Rh", "Rh", "Rh", "Rh", "Rh", "Rh", "Rh", "Rh", "Rh", "Rh", "Rh", "Rh", "Rh", "Rh", "Rh", "Rh", "Rh", "Rh", "Rh", "Rh", "Rh", "Rh", "Rh", "Rh", "Rh", "Rh", "Rh", "Rh", "Rh", "Rh", "Rh", "Rh", "Rh", "Rh", "Rh", "Rh", "Rh", "Rh", "Rh", "Rh", "Rh", "Rh", "Rh", "Rh", "Rh", "Rh", "Rh", "Rh", "Rh", "Rh", "Rh", "Rh", "Rh", "Rh", "Rh", "Rh", "Rh", "Rh", "Rh", "Rh", "Rh", "Rh"], "cell": [[8.060381, -0.0, -0.0], [-0.0, 8.060381, -0.0], [0.0, 0.0, 20.782022]], "positions": [[3.3586, 7.579174, 16.051456], [4.701997, 1.852554, 16.621307], [3.3586, 4.03587, 17.299337], [4.701997, 6.291034, 17.965432], [3.3586, 0.482644, 18.555604], [4.701997, 2.700612, 19.188815], [3.3586, 4.92499, 19.835748], [4.701997, 7.198304, 20.455529], [0.671807, 1.362302, 0.320441], [2.015203, 3.58027, 0.953652], [0.671807, 5.832261, 1.543824], [2.015203, 0.027043, 2.209919], [0.671807, 2.21036, 2.887949], [2.015203, 4.54412, 3.4578], [0.671807, 6.694467, 4.010562], [2.015203, 2.664277, 5.107683], [2.015203, 5.428828, 15.498694], [3.3586, 1.398637, 14.401573], [2.015203, 3.548984, 13.848811], [3.3586, 5.882744, 13.27896], [2.015203, 8.066061, 12.600929], [3.3586, 2.260843, 11.934835], [2.015203, 4.512834, 11.344663], [3.3586, 6.730802, 10.711452], [2.015203, 0.8948, 10.064519], [3.3586, 3.168114, 9.444737], [2.015203, 5.392493, 8.797804], [3.3586, 7.61046, 8.164593], [2.015203, 1.80207, 7.574421], [3.3586, 4.057234, 6.908327], [2.015203, 6.240551, 6.230296], [3.3586, 0.51393, 5.660445], [6.045394, 7.579174, 16.051456], [7.388791, 1.852554, 16.621307], [6.045394, 4.03587, 17.299337], [7.388791, 6.291034, 17.965432], [6.045394, 0.482644, 18.555604], [7.388791, 2.700612, 19.188815], [6.045394, 4.92499, 19.835748], [7.388791, 7.198304, 20.455529], [3.3586, 1.362302, 0.320441], [4.701997, 3.58027, 0.953652], [3.3586, 5.832261, 1.543824], [4.701997, 0.027043, 2.209919], [3.3586, 2.21036, 2.887949], [4.701997, 4.54412, 3.4578], [3.3586, 6.694467, 4.010562], [4.701997, 2.664277, 5.107683], [4.701997, 5.428828, 15.498694], [6.045394, 1.398637, 14.401573], [4.701997, 3.548984, 13.848811], [6.045394, 5.882744, 13.27896], [4.701997, 8.066061, 12.600929], [6.045394, 2.260843, 11.934835], [4.701997, 4.512834, 11.344663], [6.045394, 6.730802, 10.711452], [4.701997, 0.8948, 10.064519], [6.045394, 3.168114, 9.444737], [4.701997, 5.392493, 8.797804], [6.045394, 7.61046, 8.164593], [4.701997, 1.80207, 7.574421], [6.045394, 4.057234, 6.908327], [4.701997, 6.240551, 6.230296], [6.045394, 0.51393, 5.660445], [0.671807, 7.579174, 16.051456], [2.015203, 1.852554, 16.621307], [0.671807, 4.03587, 17.299337], [2.015203, 6.291034, 17.965432], [0.671807, 0.482644, 18.555604], [2.015203, 2.700612, 19.188815], [0.671807, 4.92499, 19.835748], [2.015203, 7.198304, 20.455529], [6.045394, 1.362302, 0.320441], [7.388791, 3.58027, 0.953652], [6.045394, 5.832261, 1.543824], [7.388791, 0.027043, 2.209919], [6.045394, 2.21036, 2.887949], [7.388791, 4.54412, 3.4578], [6.045394, 6.694467, 4.010562], [7.388791, 2.664277, 5.107683], [7.388791, 5.428828, 15.498694], [0.671807, 1.398637, 14.401573], [7.388791, 3.548984, 13.848811], [0.671807, 5.882744, 13.27896], [7.388791, 8.066061, 12.600929], [0.671807, 2.260843, 11.934835], [7.388791, 4.512834, 11.344663], [0.671807, 6.730802, 10.711452], [7.388791, 0.8948, 10.064519], [0.671807, 3.168114, 9.444737], [7.388791, 5.392493, 8.797804], [0.671807, 7.61046, 8.164593], [7.388791, 1.80207, 7.574421], [0.671807, 4.057234, 6.908327], [7.388791, 6.240551, 6.230296], [0.671807, 0.51393, 5.660445]]}, "relaxed_by_dft_angstrom": {"symbols": ["Rh", "Rh", "Rh", "Rh", "Rh", "Rh", "Rh", "Rh", "Rh", "Rh", "Rh", "Rh", "Rh", "Rh", "Rh", "Rh", "Rh", "Rh", "Rh", "Rh", "Rh", "Rh", "Rh", "Rh", "Rh", "Rh", "Rh", "Rh", "Rh", "Rh", "Rh", "Rh", "Rh", "Rh", "Rh", "Rh", "Rh", "Rh", "Rh", "Rh", "Rh", "Rh", "Rh", "Rh", "Rh", "Rh", "Rh", "Rh", "Rh", "Rh", "Rh", "Rh", "Rh", "Rh", "Rh", "Rh", "Rh", "Rh", "Rh", "Rh", "Rh", "Rh", "Rh", "Rh", "Rh", "Rh", "Rh", "Rh", "Rh", "Rh", "Rh", "Rh", "Rh", "Rh", "Rh", "Rh", "Rh", "Rh", "Rh", "Rh", "Rh", "Rh", "Rh", "Rh", "Rh", "Rh", "Rh", "Rh", "Rh", "Rh", "Rh", "Rh", "Rh", "Rh", "Rh", "Rh"], "cell": [[8.060381, 0.0, 0.0], [0.0, 8.060381, 0.0], [0.0, 0.0, 20.782022]], "positions": [[3.3586, 7.581341, 16.048625], [4.701997, 1.863163, 16.630248], [3.3586, 4.046292, 17.308897], [4.701997, 6.29341, 17.966564], [3.3586, 0.483321, 18.555436], [4.701997, 2.701338, 19.191984], [3.3586, 4.923671, 19.841101], [4.701997, 7.199623, 20.450177], [0.671807, 1.361575, 0.317271], [2.015203, 3.579593, 0.95382], [0.671807, 5.829884, 1.542692], [2.015203, 0.016621, 2.200359], [0.671807, 2.199751, 2.879008], [2.015203, 4.541954, 3.460631], [0.671807, 6.699629, 4.013869], [2.015203, 2.669439, 5.104376], [2.015203, 5.423666, 15.495387], [3.3586, 1.393475, 14.40488], [2.015203, 3.551151, 13.851642], [3.3586, 5.893353, 13.270019], [2.015203, 8.076483, 12.59137], [3.3586, 2.26322, 11.933703], [2.015203, 4.513511, 11.344831], [3.3586, 6.731529, 10.708282], [2.015203, 0.893481, 10.059166], [3.3586, 3.169433, 9.45009], [2.015203, 5.391766, 8.800973], [3.3586, 7.609784, 8.164425], [2.015203, 1.799694, 7.575553], [3.3586, 4.046812, 6.917886], [2.015203, 6.229941, 6.239237], [3.3586, 0.511763, 5.657614], [6.045394, 7.581341, 16.048625], [7.388791, 1.863163, 16.630248], [6.045394, 4.046292, 17.308897], [7.388791, 6.29341, 17.966564], [6.045394, 0.483321, 18.555436], [7.388791, 2.701338, 19.191984], [6.045394, 4.923671, 19.841101], [7.388791, 7.199623, 20.450177], [3.3586, 1.361575, 0.317271], [4.701997, 3.579593, 0.95382], [3.3586, 5.829884, 1.542692], [4.701997, 0.016621, 2.200359], [3.3586, 2.199751, 2.879008], [4.701997, 4.541954, 3.460631], [3.3586, 6.699629, 4.013869], [4.701997, 2.669439, 5.104376], [4.701997, 5.423666, 15.495387], [6.045394, 1.393475, 14.40488], [4.701997, 3.551151, 13.851642], [6.045394, 5.893353, 13.270019], [4.701997, 8.076483, 12.59137], [6.045394, 2.26322, 11.933703], [4.701997, 4.513511, 11.344831], [6.045394, 6.731529, 10.708282], [4.701997, 0.893481, 10.059166], [6.045394, 3.169433, 9.45009], [4.701997, 5.391766, 8.800973], [6.045394, 7.609784, 8.164425], [4.701997, 1.799694, 7.575553], [6.045394, 4.046812, 6.917886], [4.701997, 6.229941, 6.239237], [6.045394, 0.511763, 5.657614], [0.671807, 7.581341, 16.048625], [2.015203, 1.863163, 16.630248], [0.671807, 4.046292, 17.308897], [2.015203, 6.29341, 17.966564], [0.671807, 0.483321, 18.555436], [2.015203, 2.701338, 19.191984], [0.671807, 4.923671, 19.841101], [2.015203, 7.199623, 20.450177], [6.045394, 1.361575, 0.317271], [7.388791, 3.579593, 0.95382], [6.045394, 5.829884, 1.542692], [7.388791, 0.016621, 2.200359], [6.045394, 2.199751, 2.879008], [7.388791, 4.541954, 3.460631], [6.045394, 6.699629, 4.013869], [7.388791, 2.669439, 5.104376], [7.388791, 5.423666, 15.495387], [0.671807, 1.393475, 14.40488], [7.388791, 3.551151, 13.851642], [0.671807, 5.893353, 13.270019], [7.388791, 8.076483, 12.59137], [0.671807, 2.26322, 11.933703], [7.388791, 4.513511, 11.344831], [0.671807, 6.731529, 10.708282], [7.388791, 0.893481, 10.059166], [0.671807, 3.169433, 9.45009], [7.388791, 5.391766, 8.800973], [0.671807, 7.609784, 8.164425], [7.388791, 1.799694, 7.575553], [0.671807, 4.046812, 6.917886], [7.388791, 6.229941, 6.239237], [0.671807, 0.511763, 5.657614]]}}, {"cell": "Σ9(221) tilt boundary with one K", "site": "in place of one Rh, 0.5 Å from site 2, with like sites only 2.69 Å apart, 15 neighbours at 2.48–3.52 Å and the next at 3.83", "energy_from_the_grain_eV": -1.193, "k_mesh": [4, 4, 2], "energy_eV": -610980.4520242916, "stress_GPa": [[-0.9561, -0.0, -0.0], [-0.0, -2.5341, 0.3967], [-0.0, 0.3967, -2.6193]], "total_site_moment_bohr_magnetons": 0.0, "start_made_by": "relaxation in the learned potential PET-OMat", "start_angstrom": {"symbols": ["Rh", "Rh", "Rh", "Rh", "Rh", "Rh", "Rh", "Rh", "Rh", "Rh", "Rh", "Rh", "Rh", "Rh", "Rh", "Rh", "Rh", "Rh", "Rh", "Rh", "Rh", "Rh", "Rh", "Rh", "Rh", "Rh", "Rh", "Rh", "Rh", "Rh", "Rh", "Rh", "Rh", "Rh", "Rh", "Rh", "Rh", "Rh", "Rh", "Rh", "Rh", "Rh", "Rh", "Rh", "Rh", "Rh", "Rh", "Rh", "Rh", "Rh", "Rh", "Rh", "Rh", "Rh", "Rh", "Rh", "Rh", "Rh", "Rh", "Rh", "Rh", "Rh", "Rh", "Rh", "K", "Rh", "Rh", "Rh", "Rh", "Rh", "Rh", "Rh", "Rh", "Rh", "Rh", "Rh", "Rh", "Rh", "Rh", "Rh", "Rh", "Rh", "Rh", "Rh", "Rh", "Rh", "Rh", "Rh", "Rh", "Rh", "Rh", "Rh", "Rh", "Rh", "Rh", "Rh"], "cell": [[8.060381, 0.0, 0.0], [0.0, 8.060381, 0.0], [0.0, 0.0, 20.782022]], "positions": [[3.41997, 7.520822, 16.047287], [4.702941, 1.794699, 16.682135], [3.374874, 4.001821, 17.390245], [4.702941, 6.234956, 18.008352], [3.345693, 0.43032, 18.564976], [4.702941, 2.639489, 19.24177], [3.362146, 4.883989, 19.89335], [4.702941, 7.168004, 20.476625], [0.672751, 1.335193, 0.366203], [2.015308, 3.549558, 0.992595], [0.672751, 5.804854, 1.563751], [2.017856, -0.01466, 2.223481], [0.672751, 2.16418, 2.907563], [2.015971, 4.53247, 3.471738], [0.672751, 6.679801, 4.030992], [2.017029, 2.692272, 5.115993], [2.068282, 5.193366, 15.541287], [3.346656, 1.462332, 14.436162], [2.063728, 3.639434, 13.691707], [3.349067, 5.989159, 13.344307], [2.007892, 8.150554, 12.599866], [3.37023, 2.288035, 11.897813], [2.030468, 4.570421, 11.280958], [3.355454, 6.792707, 10.721258], [2.014565, 0.933632, 10.039429], [3.365353, 3.210416, 9.430383], [2.020019, 5.439984, 8.784458], [3.359554, 7.649554, 8.155518], [2.017248, 1.833039, 7.566537], [3.362602, 4.084365, 6.914136], [2.01625, 6.268216, 6.246791], [3.359864, 0.533516, 5.639143], [5.985913, 7.520822, 16.047287], [7.362097, 1.860887, 16.700349], [6.031009, 4.001821, 17.390245], [7.385771, 6.249486, 18.009031], [6.060189, 0.43032, 18.564976], [7.390515, 2.653279, 19.247922], [6.043737, 4.883989, 19.89335], [7.392656, 7.172715, 20.475773], [3.35791, 1.324324, 0.354643], [4.702941, 3.552756, 0.972939], [3.358463, 5.807171, 1.569709], [4.702941, -0.01071, 2.222412], [3.361804, 2.165287, 2.9116], [4.702941, 4.526873, 3.465721], [3.36199, 6.677975, 4.034785], [4.702941, 2.691686, 5.116366], [4.702941, 5.329513, 15.542075], [6.059227, 1.462332, 14.436162], [4.702941, 3.600707, 13.783299], [6.056815, 5.989159, 13.344307], [4.702941, 8.137029, 12.605988], [6.035653, 2.288035, 11.897813], [4.702941, 4.577767, 11.337258], [6.050429, 6.792707, 10.721258], [4.702941, 0.92698, 10.041553], [6.04053, 3.210416, 9.430383], [4.702941, 5.445231, 8.811538], [6.046328, 7.649554, 8.155518], [4.702941, 1.827946, 7.56366], [6.043281, 4.084365, 6.914136], [4.702941, 6.2666, 6.256271], [6.046018, 0.533516, 5.639143], [0.672751, 7.531311, 15.550885], [2.043785, 1.860887, 16.700349], [0.672751, 4.021508, 17.37208], [2.020112, 6.249486, 18.009031], [0.672751, 0.441213, 18.580128], [2.015368, 2.653279, 19.247922], [0.672751, 4.89367, 19.870807], [2.013226, 7.172715, 20.475773], [6.047972, 1.324324, 0.354643], [7.390575, 3.549558, 0.992595], [6.04742, 5.807171, 1.569709], [7.388026, -0.01466, 2.223481], [6.044079, 2.165287, 2.9116], [7.389911, 4.53247, 3.471738], [6.043892, 6.677975, 4.034785], [7.388853, 2.692272, 5.115993], [7.3376, 5.193366, 15.541287], [0.672751, 1.719091, 14.448999], [7.342154, 3.639434, 13.691707], [0.672751, 5.860101, 13.168545], [7.397991, 8.150554, 12.599866], [0.672751, 2.31215, 11.882402], [7.375415, 4.570421, 11.280958], [0.672751, 6.79255, 10.692795], [7.391318, 0.933632, 10.039429], [0.672751, 3.213657, 9.416749], [7.385863, 5.439984, 8.784458], [0.672751, 7.649918, 8.151214], [7.388635, 1.833039, 7.566537], [0.672751, 4.085051, 6.907563], [7.389633, 6.268216, 6.246791], [0.672751, 0.536384, 5.633984]]}, "relaxed_by_dft_angstrom": {"symbols": ["Rh", "Rh", "Rh", "Rh", "Rh", "Rh", "Rh", "Rh", "Rh", "Rh", "Rh", "Rh", "Rh", "Rh", "Rh", "Rh", "Rh", "Rh", "Rh", "Rh", "Rh", "Rh", "Rh", "Rh", "Rh", "Rh", "Rh", "Rh", "Rh", "Rh", "Rh", "Rh", "Rh", "Rh", "Rh", "Rh", "Rh", "Rh", "Rh", "Rh", "Rh", "Rh", "Rh", "Rh", "Rh", "Rh", "Rh", "Rh", "Rh", "Rh", "Rh", "Rh", "Rh", "Rh", "Rh", "Rh", "Rh", "Rh", "Rh", "Rh", "Rh", "Rh", "Rh", "Rh", "K", "Rh", "Rh", "Rh", "Rh", "Rh", "Rh", "Rh", "Rh", "Rh", "Rh", "Rh", "Rh", "Rh", "Rh", "Rh", "Rh", "Rh", "Rh", "Rh", "Rh", "Rh", "Rh", "Rh", "Rh", "Rh", "Rh", "Rh", "Rh", "Rh", "Rh", "Rh"], "cell": [[8.060381, 0.0, 0.0], [0.0, 8.060381, 0.0], [0.0, 0.0, 20.782022]], "positions": [[3.419551, 7.537072, 16.068719], [4.702941, 1.820729, 16.667837], [3.37402, 4.013834, 17.383912], [4.702941, 6.240124, 18.00772], [3.342695, 0.442026, 18.562436], [4.702941, 2.647045, 19.234939], [3.36394, 4.889239, 19.889874], [4.702941, 7.176331, 20.476052], [0.672751, 1.345979, 0.362292], [2.014351, 3.555412, 0.992187], [0.672751, 5.811346, 1.559117], [2.018446, -0.008728, 2.221211], [0.672751, 2.167575, 2.905433], [2.014375, 4.538912, 3.473725], [0.672751, 6.687854, 4.028753], [2.017905, 2.691753, 5.114693], [2.067748, 5.223827, 15.53772], [3.354577, 1.443583, 14.429555], [2.057527, 3.619568, 13.722659], [3.350165, 5.961549, 13.325388], [2.012848, 8.128624, 12.600642], [3.370381, 2.284501, 11.90312], [2.029693, 4.556843, 11.289261], [3.356517, 6.780867, 10.717396], [2.013009, 0.929341, 10.043773], [3.365993, 3.203075, 9.434734], [2.018749, 5.433129, 8.787845], [3.359894, 7.644719, 8.157105], [2.017182, 1.831352, 7.566963], [3.361954, 4.084263, 6.916167], [2.01553, 6.266721, 6.245907], [3.361305, 0.533519, 5.643528], [5.986331, 7.537072, 16.068719], [7.369502, 1.871753, 16.678778], [6.031862, 4.013834, 17.383912], [7.387123, 6.255628, 18.008734], [6.063187, 0.442026, 18.562436], [7.388953, 2.662982, 19.23876], [6.041943, 4.889239, 19.889874], [7.393171, 7.179625, 20.474075], [3.357079, 1.331811, 0.349219], [4.702941, 3.556952, 0.975757], [3.359385, 5.811267, 1.569372], [4.702941, -0.003793, 2.220033], [3.361633, 2.169099, 2.911477], [4.702941, 4.532085, 3.473293], [3.360926, 6.685307, 4.032882], [4.702941, 2.69243, 5.119108], [4.702941, 5.357136, 15.53349], [6.051306, 1.443583, 14.429555], [4.702941, 3.588718, 13.804191], [6.055717, 5.961549, 13.325388], [4.702941, 8.124029, 12.601483], [6.035502, 2.284501, 11.90312], [4.702941, 4.565599, 11.341413], [6.049366, 6.780867, 10.717396], [4.702941, 0.922538, 10.048389], [6.039889, 3.203075, 9.434734], [4.702941, 5.43813, 8.808463], [6.045989, 7.644719, 8.157105], [4.702941, 1.826228, 7.567297], [6.043928, 4.084263, 6.916167], [4.702941, 6.262891, 6.250312], [6.044578, 0.533519, 5.643528], [0.672751, 7.528685, 15.57614], [2.03638, 1.871753, 16.678778], [0.672751, 4.031797, 17.363815], [2.01876, 6.255628, 18.008734], [0.672751, 0.453554, 18.568934], [2.016929, 2.662982, 19.23876], [0.672751, 4.895466, 19.871044], [2.012711, 7.179625, 20.474075], [6.048803, 1.331811, 0.349219], [7.391531, 3.555412, 0.992187], [6.046498, 5.811267, 1.569372], [7.387437, -0.008728, 2.221211], [6.044249, 2.169099, 2.911477], [7.391508, 4.538912, 3.473725], [6.044957, 6.685307, 4.032882], [7.387978, 2.691753, 5.114693], [7.338134, 5.223827, 15.53772], [0.672751, 1.65693, 14.419056], [7.348356, 3.619568, 13.722659], [0.672751, 5.851938, 13.183804], [7.393035, 8.128624, 12.600642], [0.672751, 2.308037, 11.885679], [7.37619, 4.556843, 11.289261], [0.672751, 6.780276, 10.697701], [7.392874, 0.929341, 10.043773], [0.672751, 3.206445, 9.422648], [7.387134, 5.433129, 8.787845], [0.672751, 7.644744, 8.154553], [7.3887, 1.831352, 7.566963], [0.672751, 4.085222, 6.905412], [7.390352, 6.266721, 6.245907], [0.672751, 0.535083, 5.64129]]}}, {"cell": "Σ9(221) tilt boundary with one K", "site": "in place of one Rh, 0.4 Å from site 3, with like sites only 2.69 Å apart, 13 neighbours at 2.66–3.31 Å and the next at 3.90", "energy_from_the_grain_eV": -0.823, "k_mesh": [4, 4, 2], "energy_eV": -610980.0609211444, "stress_GPa": [[-1.5833, -0.0, -0.0], [-0.0, -1.8726, -0.8374], [-0.0, -0.8374, -3.0576]], "total_site_moment_bohr_magnetons": 0.0, "start_made_by": "relaxation in the learned potential PET-OMat", "start_angstrom": {"symbols": ["Rh", "K", "Rh", "Rh", "Rh", "Rh", "Rh", "Rh", "Rh", "Rh", "Rh", "Rh", "Rh", "Rh", "Rh", "Rh", "Rh", "Rh", "Rh", "Rh", "Rh", "Rh", "Rh", "Rh", "Rh", "Rh", "Rh", "Rh", "Rh", "Rh", "Rh", "Rh", "Rh", "Rh", "Rh", "Rh", "Rh", "Rh", "Rh", "Rh", "Rh", "Rh", "Rh", "Rh", "Rh", "Rh", "Rh", "Rh", "Rh", "Rh", "Rh", "Rh", "Rh", "Rh", "Rh", "Rh", "Rh", "Rh", "Rh", "Rh", "Rh", "Rh", "Rh", "Rh", "Rh", "Rh", "Rh", "Rh", "Rh", "Rh", "Rh", "Rh", "Rh", "Rh", "Rh", "Rh", "Rh", "Rh", "Rh", "Rh", "Rh", "Rh", "Rh", "Rh", "Rh", "Rh", "Rh", "Rh", "Rh", "Rh", "Rh", "Rh", "Rh", "Rh", "Rh", "Rh"], "cell": [[8.060381, 0.0, 0.0], [0.0, 8.060381, 0.0], [0.0, 0.0, 20.782022]], "positions": [[3.347688, 7.557184, 16.059181], [4.702941, 2.213472, 16.43039], [3.27408, 4.232604, 17.445722], [4.702941, 6.381831, 17.999058], [3.35354, 0.545258, 18.590939], [4.702941, 2.789462, 19.291276], [3.360298, 5.006515, 19.905313], [4.702941, 7.267593, 20.484722], [0.672751, 1.425541, 0.338338], [2.015342, 3.641418, 0.981892], [0.672751, 5.885467, 1.56464], [2.016445, 0.071766, 2.230854], [0.672751, 2.259743, 2.871923], [2.015056, 4.579645, 3.513141], [0.672751, 6.738131, 4.018985], [2.013353, 2.631919, 5.098092], [2.015225, 5.431637, 15.491778], [3.297924, 1.228461, 14.314299], [2.034441, 3.480172, 13.904238], [3.361876, 5.820296, 13.249885], [2.003302, 7.993336, 12.533804], [3.35937, 2.211872, 11.896704], [2.01778, 4.45593, 11.340565], [3.359339, 6.671218, 10.67501], [2.011209, 0.847281, 10.037498], [3.355403, 3.12699, 9.428186], [2.014248, 5.342042, 8.780864], [3.358378, 7.563532, 8.154016], [2.014435, 1.764942, 7.573801], [3.36014, 4.005589, 6.903916], [2.015408, 6.180465, 6.220008], [3.358454, 0.491515, 5.686081], [6.058194, 7.557184, 16.059181], [7.458819, 1.90304, 16.624011], [6.131802, 4.232604, 17.445722], [7.404978, 6.392771, 18.015418], [6.052343, 0.545258, 18.590939], [7.375716, 2.75931, 19.211632], [6.045584, 5.006515, 19.905313], [7.396681, 7.25687, 20.502146], [3.357545, 1.421501, 0.343186], [4.702941, 3.649685, 1.007317], [3.358896, 5.88583, 1.588677], [4.702941, 0.071409, 2.224637], [3.357626, 2.25601, 2.880271], [4.702941, 4.57779, 3.510269], [3.359665, 6.743414, 4.02602], [4.702941, 2.632728, 5.100461], [4.702941, 5.392396, 15.501343], [6.107959, 1.228461, 14.314299], [4.702941, 3.506361, 13.747759], [6.044007, 5.820296, 13.249885], [4.702941, 8.013336, 12.552742], [6.046512, 2.211872, 11.896704], [4.702941, 4.463913, 11.295293], [6.046543, 6.671218, 10.67501], [4.702941, 0.843022, 10.038549], [6.05048, 3.12699, 9.428186], [4.702941, 5.345298, 8.780294], [6.047504, 7.563532, 8.154016], [4.702941, 1.7634, 7.572693], [6.045743, 4.005589, 6.903916], [4.702941, 6.183788, 6.220018], [6.047429, 0.491515, 5.686081], [0.672751, 7.605616, 16.088034], [1.947063, 1.90304, 16.624011], [0.672751, 4.101744, 17.329442], [2.000905, 6.392771, 18.015418], [0.672751, 0.540163, 18.582272], [2.030166, 2.75931, 19.211632], [0.672751, 4.977672, 19.872699], [2.009202, 7.25687, 20.502146], [6.048338, 1.421501, 0.343186], [7.39054, 3.641418, 0.981892], [6.046987, 5.88583, 1.588677], [7.389437, 0.071766, 2.230854], [6.048256, 2.25601, 2.880271], [7.390827, 4.579645, 3.513141], [6.046217, 6.743414, 4.02602], [7.392529, 2.631919, 5.098092], [7.390657, 5.431637, 15.491778], [0.672751, 1.31907, 14.374433], [7.371441, 3.480172, 13.904238], [0.672751, 5.816382, 13.244402], [7.402581, 7.993336, 12.533804], [0.672751, 2.221668, 11.926612], [7.388102, 4.45593, 11.340565], [0.672751, 6.675108, 10.688008], [7.394674, 0.847281, 10.037498], [0.672751, 3.128677, 9.445327], [7.391634, 5.342042, 8.780864], [0.672751, 7.557915, 8.149659], [7.391447, 1.764942, 7.573801], [0.672751, 4.005835, 6.910807], [7.390474, 6.180465, 6.220008], [0.672751, 0.488144, 5.682421]]}, "relaxed_by_dft_angstrom": {"symbols": ["Rh", "K", "Rh", "Rh", "Rh", "Rh", "Rh", "Rh", "Rh", "Rh", "Rh", "Rh", "Rh", "Rh", "Rh", "Rh", "Rh", "Rh", "Rh", "Rh", "Rh", "Rh", "Rh", "Rh", "Rh", "Rh", "Rh", "Rh", "Rh", "Rh", "Rh", "Rh", "Rh", "Rh", "Rh", "Rh", "Rh", "Rh", "Rh", "Rh", "Rh", "Rh", "Rh", "Rh", "Rh", "Rh", "Rh", "Rh", "Rh", "Rh", "Rh", "Rh", "Rh", "Rh", "Rh", "Rh", "Rh", "Rh", "Rh", "Rh", "Rh", "Rh", "Rh", "Rh", "Rh", "Rh", "Rh", "Rh", "Rh", "Rh", "Rh", "Rh", "Rh", "Rh", "Rh", "Rh", "Rh", "Rh", "Rh", "Rh", "Rh", "Rh", "Rh", "Rh", "Rh", "Rh", "Rh", "Rh", "Rh", "Rh", "Rh", "Rh", "Rh", "Rh", "Rh", "Rh"], "cell": [[8.060381, 0.0, 0.0], [0.0, 8.060381, 0.0], [0.0, 0.0, 20.782022]], "positions": [[3.346481, 7.555473, 16.049631], [4.702941, 2.215111, 16.426715], [3.274823, 4.219153, 17.440094], [4.702941, 6.390179, 17.996053], [3.359231, 0.550275, 18.581641], [4.702941, 2.784226, 19.28634], [3.362387, 5.00323, 19.899079], [4.702941, 7.26088, 20.484017], [0.672751, 1.424718, 0.342103], [2.016373, 3.639698, 0.981027], [0.672751, 5.88524, 1.565263], [2.016546, 0.072416, 2.234839], [0.672751, 2.260026, 2.876881], [2.017684, 4.576579, 3.501183], [0.672751, 6.728018, 4.022107], [2.012677, 2.640947, 5.100566], [2.014061, 5.421018, 15.492256], [3.305809, 1.250868, 14.321709], [2.025081, 3.481257, 13.886729], [3.366941, 5.820681, 13.256883], [2.003976, 7.993181, 12.545228], [3.356413, 2.210093, 11.904071], [2.016617, 4.4559, 11.340634], [3.357505, 6.672601, 10.680638], [2.012633, 0.845782, 10.039161], [3.356002, 3.126522, 9.430145], [2.015672, 5.345317, 8.785266], [3.35805, 7.568067, 8.154935], [2.01368, 1.765192, 7.573581], [3.361254, 4.009974, 6.904258], [2.016341, 6.185038, 6.22501], [3.358736, 0.49845, 5.676893], [6.059401, 7.555473, 16.049631], [7.453007, 1.902724, 16.624905], [6.13106, 4.219153, 17.440094], [7.404655, 6.395686, 18.010974], [6.046652, 0.550275, 18.581641], [7.375696, 2.751396, 19.210524], [6.043495, 5.00323, 19.899079], [7.394743, 7.252661, 20.500731], [3.356738, 1.417728, 0.34395], [4.702941, 3.647038, 1.011634], [3.356868, 5.888614, 1.58729], [4.702941, 0.071591, 2.221863], [3.357417, 2.252781, 2.883643], [4.702941, 4.574644, 3.498148], [3.361459, 6.73701, 4.028362], [4.702941, 2.641447, 5.101765], [4.702941, 5.391746, 15.506022], [6.100073, 1.250868, 14.321709], [4.702941, 3.510065, 13.751347], [6.038941, 5.820681, 13.256883], [4.702941, 8.007955, 12.559648], [6.049469, 2.210093, 11.904071], [4.702941, 4.465983, 11.294406], [6.048378, 6.672601, 10.680638], [4.702941, 0.84537, 10.044366], [6.049881, 3.126522, 9.430145], [4.702941, 5.348751, 8.782602], [6.047832, 7.568067, 8.154935], [4.702941, 1.762846, 7.573845], [6.044628, 4.009974, 6.904258], [4.702941, 6.189518, 6.224503], [6.047146, 0.49845, 5.676893], [0.672751, 7.594304, 16.076716], [1.952875, 1.902724, 16.624905], [0.672751, 4.101193, 17.329522], [2.001227, 6.395686, 18.010974], [0.672751, 0.534386, 18.593379], [2.030186, 2.751396, 19.210524], [0.672751, 4.97371, 19.867522], [2.011139, 7.252661, 20.500731], [6.049144, 1.417728, 0.34395], [7.389509, 3.639698, 0.981027], [6.049014, 5.888614, 1.58729], [7.389337, 0.072416, 2.234839], [6.048466, 2.252781, 2.883643], [7.388198, 4.576579, 3.501183], [6.044423, 6.73701, 4.028362], [7.393205, 2.640947, 5.100566], [7.391822, 5.421018, 15.492256], [0.672751, 1.322521, 14.37945], [7.380802, 3.481257, 13.886729], [0.672751, 5.813549, 13.246309], [7.401906, 7.993181, 12.545228], [0.672751, 2.215704, 11.923576], [7.389266, 4.4559, 11.340634], [0.672751, 6.67774, 10.697254], [7.39325, 0.845782, 10.039161], [0.672751, 3.129199, 9.443819], [7.390211, 5.345317, 8.785266], [0.672751, 7.560312, 8.152032], [7.392202, 1.765192, 7.573581], [0.672751, 4.01023, 6.913246], [7.389542, 6.185038, 6.22501], [0.672751, 0.492197, 5.674993]]}}, {"cell": "Σ9(221) tilt boundary with one K", "site": "in place of one Rh, 0.5 Å from site 4, with like sites only 2.69 Å apart, 14 neighbours at 2.63–3.48 Å and the next at 3.76", "energy_from_the_grain_eV": -0.72, "k_mesh": [4, 4, 2], "energy_eV": -610979.9944531666, "stress_GPa": [[-1.9257, -0.0, -0.0], [-0.0, -2.8255, 0.0377], [-0.0, 0.0377, -2.2014]], "total_site_moment_bohr_magnetons": 0.0, "start_made_by": "relaxation in the learned potential PET-OMat", "start_angstrom": {"symbols": ["Rh", "Rh", "Rh", "Rh", "Rh", "Rh", "Rh", "Rh", "Rh", "Rh", "Rh", "Rh", "Rh", "Rh", "Rh", "Rh", "Rh", "Rh", "Rh", "Rh", "Rh", "Rh", "Rh", "Rh", "Rh", "Rh", "Rh", "Rh", "Rh", "Rh", "Rh", "Rh", "Rh", "Rh", "Rh", "Rh", "Rh", "Rh", "Rh", "Rh", "Rh", "Rh", "Rh", "Rh", "Rh", "Rh", "Rh", "Rh", "Rh", "Rh", "Rh", "Rh", "Rh", "Rh", "Rh", "Rh", "Rh", "Rh", "Rh", "Rh", "Rh", "Rh", "Rh", "Rh", "Rh", "Rh", "K", "Rh", "Rh", "Rh", "Rh", "Rh", "Rh", "Rh", "Rh", "Rh", "Rh", "Rh", "Rh", "Rh", "Rh", "Rh", "Rh", "Rh", "Rh", "Rh", "Rh", "Rh", "Rh", "Rh", "Rh", "Rh", "Rh", "Rh", "Rh", "Rh"], "cell": [[8.060381, 0.0, 0.0], [0.0, 8.060381, 0.0], [0.0, 0.0, 20.782022]], "positions": [[3.400891, 7.627611, 16.116927], [4.702941, 1.911466, 16.630972], [3.423181, 4.089935, 17.329525], [4.702941, 6.295911, 18.01227], [3.376677, 0.484584, 18.627539], [4.702941, 2.700432, 19.207038], [3.341642, 4.924017, 19.852339], [4.702941, 7.184126, 20.499562], [0.672751, 1.36604, 0.345328], [2.013881, 3.583975, 0.974938], [0.672751, 5.83283, 1.577913], [2.016039, 0.020491, 2.230171], [0.672751, 2.203864, 2.897344], [2.017151, 4.541721, 3.489141], [0.672751, 6.694686, 4.024796], [2.014959, 2.663778, 5.116136], [2.084996, 5.618385, 15.363071], [3.358033, 1.402945, 14.410006], [2.023426, 3.575447, 13.83759], [3.380919, 5.87247, 13.184215], [2.01497, 8.085081, 12.59527], [3.359176, 2.26393, 11.931099], [2.013135, 4.502804, 11.313264], [3.357599, 6.739937, 10.695188], [2.014978, 0.897104, 10.060889], [3.360369, 3.162718, 9.438015], [2.016293, 5.392361, 8.794872], [3.359501, 7.611284, 8.162157], [2.015273, 1.792343, 7.574481], [3.35921, 4.045262, 6.91885], [2.015484, 6.22952, 6.245165], [3.359781, 0.511679, 5.655017], [6.004991, 7.627611, 16.116927], [7.309186, 1.710463, 16.699397], [5.982701, 4.089935, 17.329525], [7.37394, 6.326551, 17.995388], [6.029206, 0.484584, 18.627539], [7.372638, 2.703768, 19.244509], [6.06424, 4.924017, 19.852339], [7.391545, 7.195739, 20.488502], [3.363857, 1.364317, 0.356966], [4.702941, 3.583894, 0.976725], [3.356493, 5.821535, 1.571077], [4.702941, 0.022777, 2.211862], [3.358816, 2.202493, 2.903656], [4.702941, 4.542351, 3.48023], [3.362744, 6.696249, 4.028401], [4.702941, 2.666502, 5.115472], [4.702941, 5.487478, 15.480529], [6.047849, 1.402945, 14.410006], [4.702941, 3.563821, 13.858031], [6.024963, 5.87247, 13.184215], [4.702941, 8.084634, 12.588647], [6.046707, 2.26393, 11.931099], [4.702941, 4.49916, 11.319546], [6.048284, 6.739937, 10.695188], [4.702941, 0.89768, 10.057501], [6.045513, 3.162718, 9.438015], [4.702941, 5.392798, 8.795877], [6.046381, 7.611284, 8.162157], [4.702941, 1.793439, 7.573947], [6.046672, 4.045262, 6.91885], [4.702941, 6.229849, 6.246747], [6.046102, 0.511679, 5.655017], [0.672751, 7.594661, 16.114718], [2.096697, 1.710463, 16.699397], [0.672751, 3.927798, 16.886066], [2.031943, 6.326551, 17.995388], [0.672751, 0.501279, 18.603051], [2.033244, 2.703768, 19.244509], [0.672751, 4.931205, 19.864196], [2.014338, 7.195739, 20.488502], [6.042026, 1.364317, 0.356966], [7.392002, 3.583975, 0.974938], [6.049389, 5.821535, 1.571077], [7.389843, 0.020491, 2.230171], [6.047066, 2.202493, 2.903656], [7.388732, 4.541721, 3.489141], [6.043138, 6.696249, 4.028401], [7.390923, 2.663778, 5.116136], [7.320887, 5.618385, 15.363071], [0.672751, 1.408843, 14.444412], [7.382456, 3.575447, 13.83759], [0.672751, 5.877839, 13.207827], [7.390913, 8.085081, 12.59527], [0.672751, 2.264274, 11.948721], [7.392747, 4.502804, 11.313264], [0.672751, 6.737055, 10.697906], [7.390904, 0.897104, 10.060889], [0.672751, 3.161254, 9.443555], [7.389589, 5.392361, 8.794872], [0.672751, 7.610835, 8.163663], [7.39061, 1.792343, 7.574481], [0.672751, 4.044299, 6.92055], [7.390399, 6.22952, 6.245165], [0.672751, 0.508962, 5.656579]]}, "relaxed_by_dft_angstrom": {"symbols": ["Rh", "Rh", "Rh", "Rh", "Rh", "Rh", "Rh", "Rh", "Rh", "Rh", "Rh", "Rh", "Rh", "Rh", "Rh", "Rh", "Rh", "Rh", "Rh", "Rh", "Rh", "Rh", "Rh", "Rh", "Rh", "Rh", "Rh", "Rh", "Rh", "Rh", "Rh", "Rh", "Rh", "Rh", "Rh", "Rh", "Rh", "Rh", "Rh", "Rh", "Rh", "Rh", "Rh", "Rh", "Rh", "Rh", "Rh", "Rh", "Rh", "Rh", "Rh", "Rh", "Rh", "Rh", "Rh", "Rh", "Rh", "Rh", "Rh", "Rh", "Rh", "Rh", "Rh", "Rh", "Rh", "Rh", "K", "Rh", "Rh", "Rh", "Rh", "Rh", "Rh", "Rh", "Rh", "Rh", "Rh", "Rh", "Rh", "Rh", "Rh", "Rh", "Rh", "Rh", "Rh", "Rh", "Rh", "Rh", "Rh", "Rh", "Rh", "Rh", "Rh", "Rh", "Rh", "Rh"], "cell": [[8.060381, 0.0, 0.0], [0.0, 8.060381, 0.0], [0.0, 0.0, 20.782022]], "positions": [[3.404141, 7.629366, 16.111753], [4.702941, 1.912245, 16.632566], [3.423337, 4.087498, 17.339255], [4.702941, 6.300374, 18.008063], [3.380136, 0.485149, 18.630134], [4.702941, 2.695826, 19.209816], [3.338878, 4.92553, 19.850488], [4.702941, 7.179715, 20.500757], [0.672751, 1.361959, 0.346339], [2.01274, 3.583259, 0.970659], [0.672751, 5.830662, 1.58368], [2.015176, 0.022524, 2.230175], [0.672751, 2.211795, 2.891487], [2.017497, 4.54142, 3.490499], [0.672751, 6.696382, 4.023407], [2.014508, 2.663792, 5.11817], [2.082145, 5.615494, 15.373276], [3.357393, 1.413614, 14.410378], [2.024904, 3.580581, 13.833534], [3.37791, 5.869667, 13.193888], [2.016667, 8.086264, 12.603089], [3.360784, 2.260252, 11.924972], [2.013072, 4.503983, 11.315649], [3.356353, 6.742122, 10.700984], [2.015466, 0.896223, 10.060488], [3.360784, 3.163452, 9.438368], [2.017097, 5.393301, 8.796657], [3.358402, 7.610123, 8.161631], [2.014505, 1.79258, 7.575199], [3.359062, 4.046568, 6.921099], [2.01607, 6.226655, 6.241083], [3.359323, 0.51234, 5.655775], [6.001741, 7.629366, 16.111753], [7.314311, 1.706064, 16.698253], [5.982546, 4.087498, 17.339255], [7.381433, 6.320486, 17.990298], [6.025747, 0.485149, 18.630134], [7.381224, 2.711662, 19.229038], [6.067004, 4.92553, 19.850488], [7.392475, 7.19365, 20.484992], [3.364473, 1.36147, 0.358681], [4.702941, 3.584934, 0.974472], [3.356097, 5.819567, 1.571867], [4.702941, 0.024065, 2.214949], [3.357476, 2.205649, 2.90432], [4.702941, 4.541707, 3.479784], [3.364207, 6.698115, 4.026274], [4.702941, 2.668881, 5.117189], [4.702941, 5.478157, 15.484691], [6.048489, 1.413614, 14.410378], [4.702941, 3.55756, 13.85649], [6.027972, 5.869667, 13.193888], [4.702941, 8.082821, 12.596372], [6.045098, 2.260252, 11.924972], [4.702941, 4.504889, 11.325165], [6.04953, 6.742122, 10.700984], [4.702941, 0.894639, 10.055798], [6.045099, 3.163452, 9.438368], [4.702941, 5.393383, 8.798673], [6.047481, 7.610123, 8.161631], [4.702941, 1.793178, 7.573511], [6.04682, 4.046568, 6.921099], [4.702941, 6.230475, 6.246349], [6.046559, 0.51234, 5.655775], [0.672751, 7.592524, 16.103011], [2.091572, 1.706064, 16.698253], [0.672751, 3.914013, 16.86261], [2.02445, 6.320486, 17.990298], [0.672751, 0.504172, 18.604475], [2.024659, 2.711662, 19.229038], [0.672751, 4.931215, 19.854003], [2.013408, 7.19365, 20.484992], [6.04141, 1.36147, 0.358681], [7.393142, 3.583259, 0.970659], [6.049785, 5.819567, 1.571867], [7.390707, 0.022524, 2.230175], [6.048406, 2.205649, 2.90432], [7.388386, 4.54142, 3.490499], [6.041676, 6.698115, 4.026274], [7.391374, 2.663792, 5.11817], [7.323737, 5.615494, 15.373276], [0.672751, 1.415792, 14.438509], [7.380978, 3.580581, 13.833534], [0.672751, 5.878027, 13.213521], [7.389216, 8.086264, 12.603089], [0.672751, 2.262544, 11.947207], [7.392811, 4.503983, 11.315649], [0.672751, 6.740151, 10.704069], [7.390417, 0.896223, 10.060488], [0.672751, 3.16159, 9.445038], [7.388786, 5.393301, 8.796657], [0.672751, 7.608309, 8.16636], [7.391377, 1.79258, 7.575199], [0.672751, 4.045777, 6.920623], [7.389812, 6.226655, 6.241083], [0.672751, 0.508431, 5.658262]]}}, {"cell": "clean Σ5(100) twist boundary", "k_mesh": [4, 4, 2], "energy_eV": -641516.1895458375, "stress_GPa": [[0.8023, 0.0, -0.0], [0.0, 0.8023, -0.0], [-0.0, -0.0, -0.1472]], "total_site_moment_bohr_magnetons": 0.0, "start_made_by": "relaxation in the learned potential PET-OMat", "start_angstrom": {"symbols": ["Rh", "Rh", "Rh", "Rh", "Rh", "Rh", "Rh", "Rh", "Rh", "Rh", "Rh", "Rh", "Rh", "Rh", "Rh", "Rh", "Rh", "Rh", "Rh", "Rh", "Rh", "Rh", "Rh", "Rh", "Rh", "Rh", "Rh", "Rh", "Rh", "Rh", "Rh", "Rh", "Rh", "Rh", "Rh", "Rh", "Rh", "Rh", "Rh", "Rh", "Rh", "Rh", "Rh", "Rh", "Rh", "Rh", "Rh", "Rh", "Rh", "Rh", "Rh", "Rh", "Rh", "Rh", "Rh", "Rh", "Rh", "Rh", "Rh", "Rh", "Rh", "Rh", "Rh", "Rh", "Rh", "Rh", "Rh", "Rh", "Rh", "Rh", "Rh", "Rh", "Rh", "Rh", "Rh", "Rh", "Rh", "Rh", "Rh", "Rh", "Rh", "Rh", "Rh", "Rh", "Rh", "Rh", "Rh", "Rh", "Rh", "Rh", "Rh", "Rh", "Rh", "Rh", "Rh", "Rh", "Rh", "Rh", "Rh", "Rh"], "cell": [[8.060381, -2.686794, 0.0], [2.686794, 8.060381, 0.0], [0.0, 0.0, 19.503282]], "positions": [[8.083359, 2.701958, 15.791338], [2.668111, 2.695696, 15.791338], [2.692072, 5.36479, 15.791338], [8.062528, -2.67476, 15.519738], [8.059397, 0.032864, 15.791338], [9.422802, 4.045449, 17.599945], [4.035563, 4.025347, 17.599945], [6.715907, 1.372307, 17.599945], [1.328668, 1.352205, 17.599945], [1.345544, 4.042224, 17.627482], [0.002148, 0.012033, 0.010569], [8.048191, 0.004111, 0.010569], [8.054606, 2.713164, 0.010569], [2.696864, 2.68449, 0.010569], [2.703279, 5.393543, 0.010569], [1.328668, 1.352205, 1.924476], [1.345544, 4.042224, 1.896938], [9.422802, 4.045449, 1.924476], [4.035563, 4.025347, 1.924476], [6.715907, 1.372307, 1.924476], [2.668111, 2.695696, 3.733082], [2.692072, 5.36479, 3.733082], [5.375735, 2.698827, 4.004682], [8.059397, 0.032864, 3.733082], [8.083359, 2.701958, 3.733082], [2.972624, 6.206444, 13.484723], [7.778846, -0.80879, 13.484723], [7.241705, 2.98251, 13.484723], [9.405925, 1.35543, 13.756323], [3.509765, 2.415144, 13.484723], [7.537876, 1.098317, 11.676117], [1.602657, 2.174174, 11.676117], [9.148812, 3.22348, 11.676117], [3.213594, 4.299337, 11.676117], [5.375735, 2.698827, 11.64858], [9.405925, 1.35543, 9.76221], [3.480039, 2.423431, 9.76221], [2.964337, 6.176718, 9.76221], [7.787133, -0.779064, 9.76221], [7.271431, 2.974223, 9.76221], [3.213594, 4.299337, 7.848304], [8.062528, -2.67476, 7.875841], [7.537876, 1.098317, 7.848304], [1.602657, 2.174174, 7.848304], [9.148812, 3.22348, 7.848304], [7.778846, -0.80879, 6.039697], [7.241705, 2.98251, 6.039697], [9.405925, 1.35543, 5.768097], [3.509765, 2.415144, 6.039697], [2.972624, 6.206444, 6.039697], [2.709772, 0.015165, 15.791338], [8.041698, 5.382489, 15.791338], [5.378866, -0.008797, 15.791338], [5.375735, 2.698827, 15.519738], [5.372603, 5.406451, 15.791338], [4.049214, 1.358655, 17.599945], [6.722357, -1.34824, 17.599945], [4.029113, 6.745894, 17.599945], [6.702255, 4.038999, 17.599945], [4.032338, -1.331364, 17.627482], [5.375735, 2.698827, 0.010569], [5.361397, 5.377698, 0.010569], [2.681018, 0.026371, 0.010569], [8.070451, 5.371283, 0.010569], [5.390072, 0.019956, 0.010569], [6.702255, 4.038999, 1.924476], [4.032338, -1.331364, 1.896938], [4.049214, 1.358655, 1.924476], [6.722357, -1.34824, 1.924476], [4.029113, 6.745894, 1.924476], [8.041698, 5.382489, 3.733082], [5.378866, -0.008797, 3.733082], [8.062528, -2.67476, 4.004682], [5.372603, 5.406451, 3.733082], [2.709772, 0.015165, 3.733082], [5.659418, 0.832857, 13.484723], [5.092052, 4.564797, 13.484723], [1.868117, 0.295716, 13.484723], [4.032338, -1.331364, 13.756323], [8.883352, 5.101938, 13.484723], [4.851082, 6.471904, 11.676117], [6.976245, 4.860968, 11.676117], [3.775225, 0.536686, 11.676117], [5.900388, -1.07425, 11.676117], [8.062528, -2.67476, 11.64858], [4.032338, -1.331364, 9.76221], [8.853626, 5.110225, 9.76221], [5.65113, 0.803131, 9.76221], [5.100339, 4.594523, 9.76221], [1.897844, 0.287429, 9.76221], [5.900388, -1.07425, 7.848304], [5.375735, 2.698827, 7.875841], [4.851082, 6.471904, 7.848304], [6.976245, 4.860968, 7.848304], [3.775225, 0.536686, 7.848304], [5.092052, 4.564797, 6.039697], [1.868117, 0.295716, 6.039697], [4.032338, -1.331364, 5.768097], [8.883352, 5.101938, 6.039697], [5.659418, 0.832857, 6.039697]]}, "relaxed_by_dft_angstrom": {"symbols": ["Rh", "Rh", "Rh", "Rh", "Rh", "Rh", "Rh", "Rh", "Rh", "Rh", "Rh", "Rh", "Rh", "Rh", "Rh", "Rh", "Rh", "Rh", "Rh", "Rh", "Rh", "Rh", "Rh", "Rh", "Rh", "Rh", "Rh", "Rh", "Rh", "Rh", "Rh", "Rh", "Rh", "Rh", "Rh", "Rh", "Rh", "Rh", "Rh", "Rh", "Rh", "Rh", "Rh", "Rh", "Rh", "Rh", "Rh", "Rh", "Rh", "Rh", "Rh", "Rh", "Rh", "Rh", "Rh", "Rh", "Rh", "Rh", "Rh", "Rh", "Rh", "Rh", "Rh", "Rh", "Rh", "Rh", "Rh", "Rh", "Rh", "Rh", "Rh", "Rh", "Rh", "Rh", "Rh", "Rh", "Rh", "Rh", "Rh", "Rh", "Rh", "Rh", "Rh", "Rh", "Rh", "Rh", "Rh", "Rh", "Rh", "Rh", "Rh", "Rh", "Rh", "Rh", "Rh", "Rh", "Rh", "Rh", "Rh", "Rh"], "cell": [[8.060381, -2.686794, 0.0], [2.686794, 8.060381, 0.0], [0.0, 0.0, 19.503282]], "positions": [[8.09272, 2.694908, 15.78222], [2.65875, 2.702746, 15.78222], [2.685023, 5.35543, 15.78222], [8.062528, -2.674761, 15.528626], [8.066447, 0.042224, 15.78222], [9.417969, 4.045945, 17.601695], [4.03606, 4.030181, 17.601695], [6.71541, 1.367473, 17.601695], [1.333501, 1.351709, 17.601695], [1.345544, 4.042224, 17.639641], [0.002147, 0.012033, 0.010569], [8.04953, 7.3e-05, 0.010569], [8.050569, 2.711825, 0.010569], [2.700901, 2.685829, 0.010569], [2.701939, 5.397581, 0.010569], [1.333501, 1.351709, 1.922726], [1.345544, 4.042224, 1.884779], [9.417969, 4.045945, 1.922726], [4.03606, 4.030181, 1.922726], [6.71541, 1.367473, 1.922726], [2.65875, 2.702746, 3.7422], [2.685023, 5.35543, 3.7422], [5.375735, 2.698827, 3.995795], [8.066447, 0.042224, 3.7422], [8.09272, 2.694908, 3.7422], [2.9726, 6.218163, 13.493841], [7.778869, -0.820509, 13.493841], [7.229986, 2.982486, 13.493841], [9.405925, 1.35543, 13.747436], [3.521483, 2.415168, 13.493841], [7.535373, 1.094152, 11.674367], [1.606822, 2.171672, 11.674367], [9.144648, 3.225982, 11.674367], [3.216097, 4.303502, 11.674367], [5.375735, 2.698827, 11.63642], [9.405925, 1.35543, 9.76221], [3.477612, 2.426925, 9.76221], [2.960843, 6.174292, 9.76221], [7.790626, -0.776638, 9.76221], [7.273857, 2.970729, 9.76221], [3.216097, 4.303502, 7.850054], [8.062528, -2.674761, 7.888], [7.535373, 1.094152, 7.850054], [1.606822, 2.171672, 7.850054], [9.144648, 3.225982, 7.850054], [7.778869, -0.820509, 6.030579], [7.229986, 2.982486, 6.030579], [9.405925, 1.35543, 5.776985], [3.521483, 2.415168, 6.030579], [2.9726, 6.218163, 6.030579], [2.719132, 0.008115, 15.78222], [8.032337, 5.389539, 15.78222], [5.371816, -0.018158, 15.78222], [5.375735, 2.698827, 15.528626], [5.379654, 5.415812, 15.78222], [4.044381, 1.359152, 17.601695], [6.722853, -1.343407, 17.601695], [4.028616, 6.741061, 17.601695], [6.707088, 4.038502, 17.601695], [4.032338, -1.331364, 17.639641], [5.375735, 2.698827, 0.010569], [5.362737, 5.373661, 0.010569], [2.676981, 0.025032, 0.010569], [8.074489, 5.372622, 0.010569], [5.388733, 0.023993, 0.010569], [6.707088, 4.038502, 1.922726], [4.032338, -1.331364, 1.884779], [4.044381, 1.359152, 1.922726], [6.722853, -1.343407, 1.922726], [4.028616, 6.741061, 1.922726], [8.032337, 5.389539, 3.7422], [5.371816, -0.018158, 3.7422], [8.062528, -2.674761, 3.995795], [5.379654, 5.415812, 3.7422], [2.719132, 0.008115, 3.7422], [5.659394, 0.844576, 13.493841], [5.092076, 4.553078, 13.493841], [1.856399, 0.295693, 13.493841], [4.032338, -1.331364, 13.747436], [8.895071, 5.101961, 13.493841], [4.84858, 6.46774, 11.674367], [6.98041, 4.858465, 11.674367], [3.77106, 0.539189, 11.674367], [5.90289, -1.070086, 11.674367], [8.062528, -2.674761, 11.63642], [4.032338, -1.331364, 9.76221], [8.8512, 5.113719, 9.76221], [5.647637, 0.800705, 9.76221], [5.103833, 4.596949, 9.76221], [1.90027, 0.283935, 9.76221], [5.90289, -1.070086, 7.850054], [5.375735, 2.698827, 7.888], [4.84858, 6.46774, 7.850054], [6.98041, 4.858465, 7.850054], [3.77106, 0.539189, 7.850054], [5.092076, 4.553078, 6.030579], [1.856399, 0.295693, 6.030579], [4.032338, -1.331364, 5.776985], [8.895071, 5.101961, 6.030579], [5.659394, 0.844576, 6.030579]]}}, {"cell": "Σ5(100) twist boundary with one K", "site": "in place of one Rh, 0.0 Å from site 2, 12 neighbours at 2.84–2.91 Å and the next at 3.75", "energy_from_the_grain_eV": -1.548, "k_mesh": [4, 4, 2], "energy_eV": -636640.6035282086, "stress_GPa": [[-0.9313, 0.0, -0.0], [0.0, -0.9313, -0.0], [-0.0, -0.0, -2.0795]], "total_site_moment_bohr_magnetons": 0.0, "start_made_by": "relaxation in the learned potential PET-OMat", "start_angstrom": {"symbols": ["Rh", "Rh", "Rh", "Rh", "Rh", "Rh", "Rh", "Rh", "Rh", "Rh", "Rh", "Rh", "Rh", "Rh", "Rh", "Rh", "Rh", "Rh", "Rh", "Rh", "Rh", "Rh", "Rh", "Rh", "Rh", "Rh", "Rh", "Rh", "Rh", "Rh", "Rh", "Rh", "Rh", "Rh", "Rh", "Rh", "Rh", "Rh", "Rh", "Rh", "Rh", "Rh", "Rh", "Rh", "Rh", "Rh", "Rh", "Rh", "Rh", "Rh", "Rh", "Rh", "Rh", "Rh", "Rh", "Rh", "Rh", "Rh", "Rh", "Rh", "Rh", "Rh", "Rh", "Rh", "Rh", "Rh", "Rh", "Rh", "Rh", "Rh", "Rh", "Rh", "Rh", "Rh", "Rh", "Rh", "Rh", "Rh", "Rh", "Rh", "Rh", "Rh", "Rh", "Rh", "Rh", "Rh", "Rh", "Rh", "Rh", "Rh", "Rh", "Rh", "Rh", "Rh", "Rh", "Rh", "Rh", "K", "Rh", "Rh"], "cell": [[8.060381, -2.686794, 0.0], [2.686794, 8.060381, 0.0], [0.0, 0.0, 19.503282]], "positions": [[8.092642, 2.698733, 15.785737], [2.660262, 2.705859, 15.785737], [2.686096, 5.359693, 15.785737], [8.063245, -2.671292, 15.53439], [8.066808, 0.044898, 15.785737], [9.418108, 4.052327, 17.596255], [4.039691, 4.034228, 17.596255], [6.713214, 1.370364, 17.596255], [1.334796, 1.352265, 17.596255], [1.346261, 4.045693, 17.626539], [0.002864, 0.015502, -0.008488], [8.057046, -0.001282, -0.006637], [8.046462, 2.708495, -0.006637], [2.706442, 2.696097, -0.006637], [2.695857, 5.405874, -0.006637], [1.323981, 1.378884, 1.881647], [1.346261, 4.045693, 1.866796], [9.428924, 4.025708, 1.881647], [4.013071, 4.023412, 1.881647], [6.739834, 1.38118, 1.881647], [2.662101, 2.716599, 3.737749], [2.675356, 5.361532, 3.737749], [5.376452, 2.702296, 3.991672], [8.077548, 0.04306, 3.737749], [8.090803, 2.687993, 3.737749], [2.977676, 6.223609, 13.508539], [7.775226, -0.819018, 13.508539], [7.228726, 2.990315, 13.508539], [9.406642, 1.358899, 13.764345], [3.524177, 2.414277, 13.508539], [7.534264, 1.103477, 11.698408], [1.601684, 2.173314, 11.698408], [9.15122, 3.231277, 11.698408], [3.218641, 4.301115, 11.698408], [5.376452, 2.702296, 11.6581], [9.406642, 1.358899, 9.801183], [3.473653, 2.44749, 9.801276], [2.944463, 6.173084, 9.801276], [7.80844, -0.768493, 9.801276], [7.27925, 2.957101, 9.801276], [3.212989, 4.294174, 7.882675], [8.063245, -2.671292, 7.9217], [7.539916, 1.110418, 7.882675], [1.594743, 2.178966, 7.882675], [9.158161, 3.225625, 7.882675], [7.733395, -0.797406, 6.046583], [7.250337, 3.032147, 6.046583], [9.406642, 1.358899, 5.781875], [3.502565, 2.372445, 6.046583], [3.019508, 6.201998, 6.046583], [2.723164, 0.011252, 15.78536], [8.029739, 5.393339, 15.78536], [5.372202, -0.018003, 15.78536], [5.376452, 2.702296, 15.53439], [5.380703, 5.422595, 15.78536], [4.045168, 1.360856, 17.598618], [6.721805, -1.340008, 17.598618], [4.031098, 6.744601, 17.598618], [6.707734, 4.043736, 17.598618], [4.033055, -1.327895, 17.638172], [5.376452, 2.702296, -0.008488], [5.365103, 5.382035, 0.006692], [2.682604, 0.026851, 0.006692], [8.070301, 5.37774, 0.006692], [5.387801, 0.022556, 0.006692], [6.707759, 4.0305, 1.905365], [4.033055, -1.327895, 1.916803], [4.045144, 1.374092, 1.905365], [6.73504, -1.339984, 1.905365], [4.017862, 6.744576, 1.905365], [8.096369, 5.348606, 3.674161], [5.416935, 0.048626, 3.674161], [8.063245, -2.671292, 3.991672], [5.33597, 5.355965, 3.674161], [2.656534, 0.055985, 3.674161], [5.661447, 0.848524, 13.508075], [5.091458, 4.556068, 13.508075], [1.856638, 0.300497, 13.508075], [4.033055, -1.327895, 13.756548], [8.896267, 5.104095, 13.508075], [4.85002, 6.472249, 11.695637], [6.980087, 4.862656, 11.695637], [3.772817, 0.541936, 11.695637], [5.902884, -1.067657, 11.695637], [8.063245, -2.671292, 11.6581], [4.033055, -1.327895, 9.766609], [8.849505, 5.115647, 9.791522], [5.649895, 0.801763, 9.791522], [5.10301, 4.602829, 9.791522], [1.903398, 0.288945, 9.791522], [5.946093, -1.056517, 7.925032], [5.376452, 2.702296, 7.9217], [4.80681, 6.461108, 7.925032], [6.991227, 4.819447, 7.925032], [3.761677, 0.585145, 7.925032], [5.004554, 4.462031, 6.009013], [1.762601, 0.387402, 6.009013], [4.033055, -1.327895, 5.738404], [8.990304, 5.01719, 6.009013], [5.748351, 0.94256, 6.009013]]}, "relaxed_by_dft_angstrom": {"symbols": ["Rh", "Rh", "Rh", "Rh", "Rh", "Rh", "Rh", "Rh", "Rh", "Rh", "Rh", "Rh", "Rh", "Rh", "Rh", "Rh", "Rh", "Rh", "Rh", "Rh", "Rh", "Rh", "Rh", "Rh", "Rh", "Rh", "Rh", "Rh", "Rh", "Rh", "Rh", "Rh", "Rh", "Rh", "Rh", "Rh", "Rh", "Rh", "Rh", "Rh", "Rh", "Rh", "Rh", "Rh", "Rh", "Rh", "Rh", "Rh", "Rh", "Rh", "Rh", "Rh", "Rh", "Rh", "Rh", "Rh", "Rh", "Rh", "Rh", "Rh", "Rh", "Rh", "Rh", "Rh", "Rh", "Rh", "Rh", "Rh", "Rh", "Rh", "Rh", "Rh", "Rh", "Rh", "Rh", "Rh", "Rh", "Rh", "Rh", "Rh", "Rh", "Rh", "Rh", "Rh", "Rh", "Rh", "Rh", "Rh", "Rh", "Rh", "Rh", "Rh", "Rh", "Rh", "Rh", "Rh", "Rh", "K", "Rh", "Rh"], "cell": [[8.060381, -2.686794, 0.0], [2.686794, 8.060381, 0.0], [0.0, 0.0, 19.503282]], "positions": [[8.089879, 2.699071, 15.787544], [2.663025, 2.705521, 15.787544], [2.686433, 5.362456, 15.787544], [8.063245, -2.671292, 15.53684], [8.06647, 0.042135, 15.787544], [9.418186, 4.053905, 17.59571], [4.041267, 4.03415, 17.59571], [6.711637, 1.370442, 17.59571], [1.334718, 1.350687, 17.59571], [1.346261, 4.045693, 17.624004], [0.002864, 0.015502, -0.002926], [8.056746, 0.002887, -0.00489], [8.050631, 2.708796, -0.00489], [2.702273, 2.695796, -0.00489], [2.696158, 5.401705, -0.00489], [1.319656, 1.378922, 1.886269], [1.346261, 4.045693, 1.876415], [9.433248, 4.025669, 1.886269], [4.013032, 4.019087, 1.886269], [6.739872, 1.385504, 1.886269], [2.66086, 2.709672, 3.745833], [2.682282, 5.360292, 3.745833], [5.376452, 2.702296, 3.989019], [8.070622, 0.0443, 3.745833], [8.092044, 2.69492, 3.745833], [2.975786, 6.222866, 13.507248], [7.777118, -0.818274, 13.507248], [7.229469, 2.988424, 13.507248], [9.406642, 1.358899, 13.760599], [3.523435, 2.416168, 13.507248], [7.535747, 1.102626, 11.697089], [1.602534, 2.174797, 11.697089], [9.15037, 3.229794, 11.697089], [3.217157, 4.301965, 11.697089], [5.376452, 2.702296, 11.655096], [9.406642, 1.358899, 9.795956], [3.47549, 2.448857, 9.797368], [2.943098, 6.174922, 9.797368], [7.809806, -0.77033, 9.797368], [7.277414, 2.955735, 9.797368], [3.218679, 4.295583, 7.88086], [8.063245, -2.671292, 7.911587], [7.534225, 1.109008, 7.88086], [1.596152, 2.173275, 7.88086], [9.156752, 3.231316, 7.88086], [7.728064, -0.788675, 6.049992], [7.259069, 3.037477, 6.049992], [9.406642, 1.358899, 5.797266], [3.493835, 2.367114, 6.049992], [3.02484, 6.193266, 6.049992], [2.721333, 0.012022, 15.785294], [8.031571, 5.39257, 15.785294], [5.372971, -0.016172, 15.785294], [5.376452, 2.702296, 15.53684], [5.379933, 5.420764, 15.785294], [4.044185, 1.35995, 17.600951], [6.7209, -1.339025, 17.600951], [4.032004, 6.743616, 17.600951], [6.708719, 4.044641, 17.600951], [4.033055, -1.327895, 17.638785], [5.376452, 2.702296, -0.002926], [5.364967, 5.380848, 0.006414], [2.681416, 0.026987, 0.006414], [8.071488, 5.377605, 0.006414], [5.387936, 0.023744, 0.006414], [6.709904, 4.030406, 1.905564], [4.033055, -1.327895, 1.918385], [4.043, 1.374186, 1.905564], [6.735135, -1.33784, 1.905564], [4.017768, 6.742432, 1.905564], [8.097835, 5.347665, 3.671167], [5.417876, 0.050092, 3.671167], [8.063245, -2.671292, 3.989019], [5.335028, 5.3545, 3.671167], [2.655069, 0.056927, 3.671167], [5.661357, 0.848142, 13.506743], [5.091547, 4.55645, 13.506743], [1.857018, 0.300408, 13.506743], [4.033055, -1.327895, 13.753598], [8.895885, 5.104184, 13.506743], [4.848961, 6.470435, 11.695488], [6.9819, 4.861599, 11.695488], [3.771004, 0.542993, 11.695488], [5.903943, -1.065843, 11.695488], [8.063245, -2.671292, 11.655096], [4.033055, -1.327895, 9.772133], [8.849638, 5.118258, 9.789901], [5.647283, 0.801895, 9.789901], [5.105621, 4.602697, 9.789901], [1.903266, 0.286333, 9.789901], [5.936128, -1.064162, 7.919067], [5.376452, 2.702296, 7.911587], [4.816776, 6.468754, 7.919067], [6.983581, 4.829414, 7.919067], [3.769323, 0.575178, 7.919067], [5.012123, 4.470175, 6.007832], [1.770744, 0.379831, 6.007832], [4.033055, -1.327895, 5.736712], [8.98216, 5.024761, 6.007832], [5.740781, 0.934417, 6.007832]]}}, {"cell": "Σ5(100) twist boundary with one K", "site": "in place of one Rh, 0.3 Å from site 1, with like sites only 2.46 Å apart, 11 neighbours at 2.49–3.13 Å and the next at 3.48", "energy_from_the_grain_eV": -1.21, "k_mesh": [4, 4, 2], "energy_eV": -636640.2626349024, "stress_GPa": [[-0.9383, 0.1822, 0.5706], [0.1822, -0.8393, 0.3072], [0.5706, 0.3072, -2.1504]], "total_site_moment_bohr_magnetons": 0.0, "start_made_by": "relaxation in the learned potential PET-OMat", "start_angstrom": {"symbols": ["Rh", "Rh", "Rh", "Rh", "Rh", "Rh", "Rh", "Rh", "Rh", "Rh", "Rh", "Rh", "Rh", "Rh", "Rh", "Rh", "Rh", "Rh", "Rh", "Rh", "Rh", "Rh", "Rh", "Rh", "Rh", "Rh", "Rh", "Rh", "Rh", "Rh", "Rh", "Rh", "Rh", "Rh", "Rh", "Rh", "Rh", "Rh", "Rh", "Rh", "Rh", "Rh", "Rh", "Rh", "Rh", "Rh", "Rh", "Rh", "Rh", "Rh", "Rh", "Rh", "Rh", "Rh", "Rh", "Rh", "Rh", "Rh", "Rh", "Rh", "Rh", "Rh", "Rh", "Rh", "Rh", "Rh", "Rh", "Rh", "Rh", "Rh", "Rh", "Rh", "Rh", "Rh", "K", "Rh", "Rh", "Rh", "Rh", "Rh", "Rh", "Rh", "Rh", "Rh", "Rh", "Rh", "Rh", "Rh", "Rh", "Rh", "Rh", "Rh", "Rh", "Rh", "Rh", "Rh", "Rh", "Rh", "Rh", "Rh"], "cell": [[8.060381, -2.686794, 0.0], [2.686794, 8.060381, 0.0], [0.0, 0.0, 19.503282]], "positions": [[8.152701, 2.731663, 15.755087], [2.710802, 2.739762, 15.790582], [2.750712, 5.383662, 15.775241], [8.096583, -2.652856, 15.52898], [8.12876, 0.067322, 15.775702], [9.476174, 4.092074, 17.583426], [4.102111, 4.064652, 17.586794], [6.78627, 1.391337, 17.587265], [1.396276, 1.383243, 17.587821], [1.417395, 4.087952, 17.624865], [0.082771, 0.047619, -0.013041], [8.113733, 0.050931, -0.018469], [8.114179, 2.750641, -0.024049], [2.772569, 2.721099, -0.013902], [2.755325, 5.435944, -0.030831], [1.40534, 1.432449, 1.844496], [1.4205, 4.115431, 1.843439], [9.471056, 4.097162, 1.901106], [4.101179, 4.081133, 1.87194], [6.807449, 1.395885, 1.89662], [2.73587, 2.924211, 3.741986], [2.767988, 5.467765, 3.713705], [5.401172, 2.655471, 3.994195], [8.213831, 0.057909, 3.727393], [8.153878, 2.729587, 3.754876], [2.915507, 6.201969, 13.480592], [7.72208, -0.845294, 13.517155], [7.171984, 2.954751, 13.503718], [9.372104, 1.345024, 13.743986], [3.468383, 2.37959, 13.497521], [7.479405, 1.065102, 11.69191], [1.55211, 2.14225, 11.691267], [9.080994, 3.196806, 11.690066], [3.154295, 4.2755, 11.689257], [5.311998, 2.670946, 11.649422], [9.334181, 1.326529, 9.787149], [3.412036, 2.396367, 9.776716], [2.898233, 6.138339, 9.788812], [7.726029, -0.797322, 9.79033], [7.203139, 2.940481, 9.781372], [3.149484, 4.28298, 7.878504], [7.956658, -2.706861, 7.96326], [7.460048, 1.06651, 7.867557], [1.525603, 2.174328, 7.89155], [9.075728, 3.179734, 7.875735], [7.693421, -0.843949, 6.010288], [7.165522, 2.934727, 6.03232], [9.344682, 1.34246, 5.808035], [3.426897, 2.39923, 6.05794], [2.912229, 6.189331, 6.057527], [2.78023, 0.047817, 15.754559], [8.08292, 5.432673, 15.788175], [5.435874, 0.011657, 15.77901], [5.407374, 2.722124, 15.532775], [5.441994, 5.448745, 15.772092], [4.107354, 1.394707, 17.584562], [6.786254, -1.310364, 17.590011], [4.094951, 6.77678, 17.581684], [6.761065, 4.067015, 17.587191], [4.09424, -1.286264, 17.623683], [5.462705, 2.745811, -0.024586], [5.4346, 5.427441, -0.010653], [2.748668, 0.063278, 0.021057], [8.147579, 5.401788, -0.019403], [5.455295, 0.062479, -0.002701], [6.774979, 4.062634, 1.890624], [4.125999, -1.309248, 1.835432], [4.157009, 1.43262, 1.859258], [6.808856, -1.327952, 1.897085], [4.082505, 6.764118, 1.863846], [8.02798, 5.441184, 3.73768], [5.601589, 0.000435, 3.732222], [7.937264, -2.653482, 4.007302], [5.450371, 5.318304, 3.720145], [2.835085, 0.118977, 3.994313], [5.603832, 0.824981, 13.484468], [5.027137, 4.530028, 13.518469], [1.803319, 0.264859, 13.497752], [3.996409, -1.342288, 13.739897], [8.84199, 5.070201, 13.497695], [4.791951, 6.439628, 11.684143], [6.917055, 4.827526, 11.696885], [3.714911, 0.50798, 11.681982], [5.842183, -1.097755, 11.690948], [7.999667, -2.696764, 11.647343], [3.966757, -1.369222, 9.784137], [8.784762, 5.080932, 9.789457], [5.584035, 0.773121, 9.776997], [5.040921, 4.555611, 9.791653], [1.836061, 0.255719, 9.781061], [5.844405, -1.097195, 7.88392], [5.299218, 2.662167, 7.898986], [4.783758, 6.403765, 7.889522], [6.921184, 4.790111, 7.891909], [3.70281, 0.499459, 7.858029], [5.026335, 4.516172, 6.022942], [1.680091, 0.264431, 6.204076], [4.029264, -1.476734, 5.964279], [8.839738, 5.042239, 6.054849], [5.564091, 0.810283, 6.044875]]}, "relaxed_by_dft_angstrom": {"symbols": ["Rh", "Rh", "Rh", "Rh", "Rh", "Rh", "Rh", "Rh", "Rh", "Rh", "Rh", "Rh", "Rh", "Rh", "Rh", "Rh", "Rh", "Rh", "Rh", "Rh", "Rh", "Rh", "Rh", "Rh", "Rh", "Rh", "Rh", "Rh", "Rh", "Rh", "Rh", "Rh", "Rh", "Rh", "Rh", "Rh", "Rh", "Rh", "Rh", "Rh", "Rh", "Rh", "Rh", "Rh", "Rh", "Rh", "Rh", "Rh", "Rh", "Rh", "Rh", "Rh", "Rh", "Rh", "Rh", "Rh", "Rh", "Rh", "Rh", "Rh", "Rh", "Rh", "Rh", "Rh", "Rh", "Rh", "Rh", "Rh", "Rh", "Rh", "Rh", "Rh", "Rh", "Rh", "K", "Rh", "Rh", "Rh", "Rh", "Rh", "Rh", "Rh", "Rh", "Rh", "Rh", "Rh", "Rh", "Rh", "Rh", "Rh", "Rh", "Rh", "Rh", "Rh", "Rh", "Rh", "Rh", "Rh", "Rh", "Rh"], "cell": [[8.060381, -2.686794, 0.0], [2.686794, 8.060381, 0.0], [0.0, 0.0, 19.503282]], "positions": [[8.158388, 2.740297, 15.752497], [2.719472, 2.747046, 15.794956], [2.760929, 5.38457, 15.774545], [8.103706, -2.647047, 15.536968], [8.134652, 0.067611, 15.778234], [9.480373, 4.093319, 17.583761], [4.108031, 4.067117, 17.590929], [6.789306, 1.397732, 17.587061], [1.400671, 1.385686, 17.587659], [1.420698, 4.091104, 17.624894], [0.09112, 0.050745, -0.010435], [8.114952, 0.057439, -0.015721], [8.117499, 2.753783, -0.018069], [2.773976, 2.719443, -0.013203], [2.759468, 5.434841, -0.031176], [1.408149, 1.429126, 1.850546], [1.426799, 4.112564, 1.849718], [9.481927, 4.095617, 1.901585], [4.102355, 4.080204, 1.872744], [6.807974, 1.400172, 1.906693], [2.751702, 2.916894, 3.743946], [2.775356, 5.472793, 3.712964], [5.418696, 2.655671, 3.982578], [8.223146, 0.059245, 3.729762], [8.166528, 2.738252, 3.762392], [2.906219, 6.199947, 13.478889], [7.714351, -0.846268, 13.522493], [7.168189, 2.945596, 13.502714], [9.363325, 1.34033, 13.737315], [3.459394, 2.371799, 13.498247], [7.474909, 1.061721, 11.690539], [1.545544, 2.138023, 11.690673], [9.075849, 3.197076, 11.685897], [3.150557, 4.271142, 11.689466], [5.30563, 2.666677, 11.649789], [9.327922, 1.322931, 9.785966], [3.404601, 2.392502, 9.775802], [2.895282, 6.136598, 9.78724], [7.719041, -0.801939, 9.783949], [7.198635, 2.940131, 9.777492], [3.144332, 4.281535, 7.876049], [7.954534, -2.708866, 7.94367], [7.458728, 1.064276, 7.865926], [1.519916, 2.168354, 7.888515], [9.070041, 3.178364, 7.873684], [7.679844, -0.836478, 6.000049], [7.159587, 2.929905, 6.029726], [9.347367, 1.337403, 5.811751], [3.415267, 2.395555, 6.07138], [2.905658, 6.184429, 6.05925], [2.785372, 0.055743, 15.750739], [8.092564, 5.441714, 15.79167], [5.447756, 0.018547, 15.782684], [5.412978, 2.726474, 15.5372], [5.45193, 5.447759, 15.773751], [4.11181, 1.39741, 17.583744], [6.790278, -1.304645, 17.596751], [4.099519, 6.778859, 17.579783], [6.769001, 4.070434, 17.591635], [4.099181, -1.282435, 17.622343], [5.466101, 2.749831, -0.018271], [5.44078, 5.431762, -0.009092], [2.751112, 0.063866, 0.015746], [8.155752, 5.40541, -0.016511], [5.455981, 0.065259, 0.002921], [6.778186, 4.067251, 1.893276], [4.122101, -1.304008, 1.849373], [4.15616, 1.428646, 1.86346], [6.810252, -1.324453, 1.895568], [4.088768, 6.771356, 1.87338], [8.034117, 5.441234, 3.733729], [5.610736, -0.000928, 3.738105], [7.953442, -2.647965, 3.994222], [5.453663, 5.322462, 3.714788], [2.829001, 0.131851, 3.991543], [5.594031, 0.818868, 13.480896], [5.017898, 4.529388, 13.524272], [1.798057, 0.256854, 13.497393], [3.991081, -1.346753, 13.736313], [8.833375, 5.061395, 13.498485], [4.785143, 6.4348, 11.683257], [6.909312, 4.825568, 11.700099], [3.708447, 0.503518, 11.680508], [5.838346, -1.102161, 11.690168], [7.994019, -2.697658, 11.648511], [3.961191, -1.374246, 9.782538], [8.779049, 5.078695, 9.787002], [5.580946, 0.768451, 9.776537], [5.037338, 4.55005, 9.791162], [1.828543, 0.251111, 9.778861], [5.837982, -1.101022, 7.876537], [5.296388, 2.660479, 7.898055], [4.780317, 6.403516, 7.887017], [6.911267, 4.792698, 7.885365], [3.700195, 0.495904, 7.867451], [5.022634, 4.517741, 6.019541], [1.688425, 0.259989, 6.201343], [4.028622, -1.469679, 5.943088], [8.836816, 5.037938, 6.049806], [5.545442, 0.812265, 6.049814]]}}], "run_times": ["r²SCAN equation of state in the DFT code (1 atoms): 7 s on 16 vCPUs (AMD EPYC).", "vibrations with the learned potential PET-OMat (108 atoms): 112 s on 16 vCPUs (AMD EPYC).", "search for sites, and vibrations, with the learned potential PET-OMat, 4 runs (88 to 108 atoms): 116 to 152 s each on 16 vCPUs (AMD EPYC, Intel Xeon).", "r²SCAN relaxation, 13 runs (88 to 108 atoms): 40 to 624 s each on 16 vCPUs (AMD EPYC, Intel Xeon).", "search for the boundary's structure with the learned potential PET-OMat, 3 runs (88 to 100 atoms): 59 to 96 s each on 16 vCPUs (AMD EPYC)."]}